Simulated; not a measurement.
{"material": "Cr in W at 500 K", "family": "solutes at the grain boundaries of liners, plugs and other chip metals", "design": {"metal": "W", "solute": "Cr", "kelvin": 500}, "subject": "A solute's segregation to high-angle grain boundaries of a metal", "method": "The DFT code: r²SCAN with PAW at 420 eV and Gaussian smearing of 0.2 eV, extrapolated to none, with spin where the host is Co, and a starting spin on solutes that may keep one. One solute lies in a crystal of 96 to 128 atoms, or at one of three high-angle boundaries in a periodic bicrystal of 80 to 112. The learned potential PET-OMat (or PET-MAD, for Ti, and for O and F in Co, Mo and W) picks up to four sites at each, and DFT relaxes them. The boundaries' widths, the harmonic vibrations and the thermal expansion come from such a potential. White and Coghlan's isotherm combines the sites. Each energy is corrected, from DFT's stress, for the strain that the cell would release if the grain could swell or the boundary widen. The boundary's stiffness is the potential's.", "check_against_measurements": {"summary": "No usable free energy of one solute was found measured in any of these metals, so the checks are on others. On fourteen pairs in Cu, Ni, Al, Pt and Nb, the change between two solutes was 0.28 eV off, against 0.46 for predicting no change, and on ten in Fe it was 0.55 against 0.35, mostly since P and S were 1.1 and 0.7 eV too strong, with nearly every large change in the right direction. The measured values were about 0.6 of ours, so the error grows with the strength. Four pairs in hcp metals were checked, which is too few for a verdict. Ca and Y in Mg (−0.37 and −0.25 eV) were near the −0.32 and −0.27 that we derived from single boundaries' profiles (Mouhib 2024, whose own value from the peak is about −0.16, and Robson 2016). Co and Cr in Zr were too strong by 1.2 and 0.5 eV, against tracer diffusion's −0.07 and 0 (Corvalán Moya 2007), and the cause is unchecked. In an as-grown Ru film, which needn't be at equilibrium, one impurity that segregates in our calculation wasn't enriched at the boundaries (Wang and co-workers). Nothing checks the deepest site or the added volume, and the clean boundaries' energies, which the reports print, failed a check against hot metals, by threefold in W and Mo.", "properties": {"free energy of segregation to the boundaries": {"bar": "unchecked", "least_change_taken_as_resolved": "0.7 eV"}}, "failed": {"a clean boundary's energy": "an error in a change of 0.60 in the logarithm, against a bar of 0.30 and 0.50 for predicting no change"}}, "limits": "Three ordered boundaries stand for a polycrystal's. The sites fill independently, so solutes neither attract nor repel one another, beyond their own images 5 to 10 Å away. Whether the solute would dissolve or precipitate isn't tested. A site is set aside if the boundary rebuilds around it and stays so without the solute. In the small cell one grain can slide about 1 Å towards a solute. Such sites are kept, and their number is rough. A solute with no preference comes out near −0.05 eV, since the sites that are counted can make several monolayers. The boundaries in Ti, hcp Co and Au include twins or other boundaries of low energy, since some that are more general rebuild in the potential. r²SCAN in the DFT code gives hcp Co a fault of −75 mJ/m², against a measured 27 (Korner 1983), and magnetises Pd, which is held nonmagnetic here. The causes are unchecked. A solute with spin starts from one state in each cell, and no lower one is sought. In test cells of non-magnetic metals, of which only Cu's had a grain boundary, other starts lowered none by more than 0.13 eV, except Co in Au (0.7 eV). At the twist boundaries of Ti and hcp Co, the k-mesh lacks some of the cell's symmetry along its long axis, which the DFT code may warn of. The effect wasn't measured.", "values": [{"property": "volume that one dissolved atom adds", "value": -3.811, "unit": "Å³"}, {"property": "free energy of segregation to the boundaries", "value": -0.612, "unit": "eV"}, {"property": "segregation energy at the deepest site that was calculated", "value": -0.656, "unit": "eV"}], "free_energy_of_segregation_eV_by_kelvin": {"400": -0.619, "500": -0.612, "600": -0.606, "700": -0.6, "800": -0.595, "900": -0.591}, "report": "W is bcc here, with a = 3.169 Å and a bulk modulus of 320 GPa.\nIn the grain, Cr (in place of one W, 14 neighbours at 2.72–3.15 Å and the next at 4.47) changes the volume by -3.81 Å³, or -24% of one W atom's. The learned potential PET-OMat relaxed that cell, and r²SCAN's forces on it were too small to ask for a further step.\nThe energy to move one Cr from the grain to each site, without vibrations, so that a negative one attracts it. The learned potential PET-OMat picked and first relaxed these sites, and r²SCAN in the DFT code relaxed them further wherever its forces asked for that. A site's number names a place in that clean boundary, and is the same for every solute in this metal. Its count can take in other sites that are nearly alike.\n  Σ3(111) tilt, clean 2.58 J/m² at 0 K:\n    -0.66 eV, counted as 11.5 sites/nm² (in place of one W, 0.1 Å from site 1, with like sites only 2.49 Å apart, 11 neighbours at 2.41–3.00 Å and the next at 4.18)\n    -0.65 eV, counted as 5.7 sites/nm² (interstitial, 11 neighbours at 2.24–2.89 Å and the next at 3.96)\n    -0.07 eV, counted as 11.5 sites/nm² (in place of one W, 0.1 Å from site 2, 13 neighbours at 2.64–3.31 Å and the next at 4.04)\n  Σ5(310) tilt, clean 2.38 J/m² at 0 K:\n    -0.29 eV, counted as 12.6 sites/nm² (in place of one W, 0.1 Å from site 1, with like sites only 2.57 Å apart, 6 neighbours at 2.50–2.71 Å and the next at 3.06)\n    -0.07 eV, counted as 12.6 sites/nm² (in place of one W, 0.1 Å from site 3, 13 neighbours at 2.61–3.17 Å and the next at 4.09)\n    -0.03 eV, counted as 12.6 sites/nm² (in place of one W, 0.0 Å from site 4, 14 neighbours at 2.62–3.36 Å and the next at 4.39)\n  Σ5(210) tilt, clean 2.93 J/m² at 0 K:\n    -0.57 eV, counted as 4.5 sites/nm² (in place of one W, 0.1 Å from site 2, 12 neighbours at 2.46–3.19 Å and the next at 4.05, +1.3 µB)\n    -0.49 eV, counted as 4.5 sites/nm² (in place of one W, 0.1 Å from site 5, 12 neighbours at 2.44–3.16 Å and the next at 3.47)\n    -0.29 eV, counted as 4.5 sites/nm² (in place of one W, 0.1 Å from site 4, 12 neighbours at 2.40–3.18 Å and the next at 4.07)\n    Sites set aside, since the metal stayed rebuilt in the potential once the solute was gone: 2.\nTo the three boundaries together, at 500 K and a quarter of a monolayer, the free energy of segregation is -0.61 eV. It would be -0.60 without the vibrations and thermal expansion, which are the learned potential's, on the structures that it relaxed.\nThe isotherm gives every solute a lone atom's energy, even on neighbouring sites. If only every second one could fill where like sites are marked as close, and no site but those listed, the free energy would be -0.58 eV.", "cells": [{"cell": "clean grain", "k_mesh": [6, 6, 6], "energy_eV": -1330853.9643856292, "stress_GPa": [[0.0317, 0.0, -0.0], [0.0, 0.0317, 0.0], [-0.0, 0.0, 0.0317]], "total_site_moment_bohr_magnetons": 0.0, "start_made_by": "the ideal lattice", "start_angstrom": {"symbols": ["W", "W", "W", "W", "W", "W", "W", "W", "W", "W", "W", "W", "W", "W", "W", "W", "W", "W", "W", "W", "W", "W", "W", "W", "W", "W", "W", "W", "W", "W", "W", "W", "W", "W", "W", "W", "W", "W", "W", "W", "W", "W", "W", "W", "W", "W", "W", "W", "W", "W", "W", "W", "W", "W", "W", "W", "W", "W", "W", "W", "W", "W", "W", "W", "W", "W", "W", "W", "W", "W", "W", "W", "W", "W", "W", "W", "W", "W", "W", "W", "W", "W", "W", "W", "W", "W", "W", "W", "W", "W", "W", "W", "W", "W", "W", "W", "W", "W", "W", "W", "W", "W", "W", "W", "W", "W", "W", "W", "W", "W", "W", "W", "W", "W", "W", "W", "W", "W", "W", "W", "W", "W", "W", "W", "W", "W", "W", "W"], "cell": [[12.6752, 0.0, 0.0], [0.0, 12.6752, 0.0], [0.0, 0.0, 12.6752]], "positions": [[0.0, 0.0, 0.0], [1.5844, 1.5844, 1.5844], [0.0, 0.0, 3.1688], [1.5844, 1.5844, 4.7532], [0.0, 0.0, 6.3376], [1.5844, 1.5844, 7.922], [0.0, 0.0, 9.5064], [1.5844, 1.5844, 11.0908], [0.0, 3.1688, 0.0], [1.5844, 4.7532, 1.5844], [0.0, 3.1688, 3.1688], [1.5844, 4.7532, 4.7532], [0.0, 3.1688, 6.3376], [1.5844, 4.7532, 7.922], [0.0, 3.1688, 9.5064], [1.5844, 4.7532, 11.0908], [0.0, 6.3376, 0.0], [1.5844, 7.922, 1.5844], [0.0, 6.3376, 3.1688], [1.5844, 7.922, 4.7532], [0.0, 6.3376, 6.3376], [1.5844, 7.922, 7.922], [0.0, 6.3376, 9.5064], [1.5844, 7.922, 11.0908], [0.0, 9.5064, 0.0], [1.5844, 11.0908, 1.5844], [0.0, 9.5064, 3.1688], [1.5844, 11.0908, 4.7532], [0.0, 9.5064, 6.3376], [1.5844, 11.0908, 7.922], [0.0, 9.5064, 9.5064], [1.5844, 11.0908, 11.0908], [3.1688, 0.0, 0.0], [4.7532, 1.5844, 1.5844], [3.1688, 0.0, 3.1688], [4.7532, 1.5844, 4.7532], [3.1688, 0.0, 6.3376], [4.7532, 1.5844, 7.922], [3.1688, 0.0, 9.5064], [4.7532, 1.5844, 11.0908], [3.1688, 3.1688, 0.0], [4.7532, 4.7532, 1.5844], [3.1688, 3.1688, 3.1688], [4.7532, 4.7532, 4.7532], [3.1688, 3.1688, 6.3376], [4.7532, 4.7532, 7.922], [3.1688, 3.1688, 9.5064], [4.7532, 4.7532, 11.0908], [3.1688, 6.3376, 0.0], [4.7532, 7.922, 1.5844], [3.1688, 6.3376, 3.1688], [4.7532, 7.922, 4.7532], [3.1688, 6.3376, 6.3376], [4.7532, 7.922, 7.922], [3.1688, 6.3376, 9.5064], [4.7532, 7.922, 11.0908], [3.1688, 9.5064, 0.0], [4.7532, 11.0908, 1.5844], [3.1688, 9.5064, 3.1688], [4.7532, 11.0908, 4.7532], [3.1688, 9.5064, 6.3376], [4.7532, 11.0908, 7.922], [3.1688, 9.5064, 9.5064], [4.7532, 11.0908, 11.0908], [6.3376, 0.0, 0.0], [7.922, 1.5844, 1.5844], [6.3376, 0.0, 3.1688], [7.922, 1.5844, 4.7532], [6.3376, 0.0, 6.3376], [7.922, 1.5844, 7.922], [6.3376, 0.0, 9.5064], [7.922, 1.5844, 11.0908], [6.3376, 3.1688, 0.0], [7.922, 4.7532, 1.5844], [6.3376, 3.1688, 3.1688], [7.922, 4.7532, 4.7532], [6.3376, 3.1688, 6.3376], [7.922, 4.7532, 7.922], [6.3376, 3.1688, 9.5064], [7.922, 4.7532, 11.0908], [6.3376, 6.3376, 0.0], [7.922, 7.922, 1.5844], [6.3376, 6.3376, 3.1688], [7.922, 7.922, 4.7532], [6.3376, 6.3376, 6.3376], [7.922, 7.922, 7.922], [6.3376, 6.3376, 9.5064], [7.922, 7.922, 11.0908], [6.3376, 9.5064, 0.0], [7.922, 11.0908, 1.5844], [6.3376, 9.5064, 3.1688], [7.922, 11.0908, 4.7532], [6.3376, 9.5064, 6.3376], [7.922, 11.0908, 7.922], [6.3376, 9.5064, 9.5064], [7.922, 11.0908, 11.0908], [9.5064, 0.0, 0.0], [11.0908, 1.5844, 1.5844], [9.5064, 0.0, 3.1688], [11.0908, 1.5844, 4.7532], [9.5064, 0.0, 6.3376], [11.0908, 1.5844, 7.922], [9.5064, 0.0, 9.5064], [11.0908, 1.5844, 11.0908], [9.5064, 3.1688, 0.0], [11.0908, 4.7532, 1.5844], [9.5064, 3.1688, 3.1688], [11.0908, 4.7532, 4.7532], [9.5064, 3.1688, 6.3376], [11.0908, 4.7532, 7.922], [9.5064, 3.1688, 9.5064], [11.0908, 4.7532, 11.0908], [9.5064, 6.3376, 0.0], [11.0908, 7.922, 1.5844], [9.5064, 6.3376, 3.1688], [11.0908, 7.922, 4.7532], [9.5064, 6.3376, 6.3376], [11.0908, 7.922, 7.922], [9.5064, 6.3376, 9.5064], [11.0908, 7.922, 11.0908], [9.5064, 9.5064, 0.0], [11.0908, 11.0908, 1.5844], [9.5064, 9.5064, 3.1688], [11.0908, 11.0908, 4.7532], [9.5064, 9.5064, 6.3376], [11.0908, 11.0908, 7.922], [9.5064, 9.5064, 9.5064], [11.0908, 11.0908, 11.0908]]}, "relaxed_by_dft_angstrom": {"symbols": ["W", "W", "W", "W", "W", "W", "W", "W", "W", "W", "W", "W", "W", "W", "W", "W", "W", "W", "W", "W", "W", "W", "W", "W", "W", "W", "W", "W", "W", "W", "W", "W", "W", "W", "W", "W", "W", "W", "W", "W", "W", "W", "W", "W", "W", "W", "W", "W", "W", "W", "W", "W", "W", "W", "W", "W", "W", "W", "W", "W", "W", "W", "W", "W", "W", "W", "W", "W", "W", "W", "W", "W", "W", "W", "W", "W", "W", "W", "W", "W", "W", "W", "W", "W", "W", "W", "W", "W", "W", "W", "W", "W", "W", "W", "W", "W", "W", "W", "W", "W", "W", "W", "W", "W", "W", "W", "W", "W", "W", "W", "W", "W", "W", "W", "W", "W", "W", "W", "W", "W", "W", "W", "W", "W", "W", "W", "W", "W"], "cell": [[12.6752, 0.0, 0.0], [0.0, 12.6752, 0.0], [0.0, 0.0, 12.6752]], "positions": [[-0.0, -0.0, -0.0], [1.5844, 1.5844, 1.5844], [-0.0, -0.0, 3.1688], [1.5844, 1.5844, 4.7532], [-0.0, -0.0, 6.3376], [1.5844, 1.5844, 7.922], [-0.0, -0.0, 9.5064], [1.5844, 1.5844, 11.0908], [-0.0, 3.1688, -0.0], [1.5844, 4.7532, 1.5844], [-0.0, 3.1688, 3.1688], [1.5844, 4.7532, 4.7532], [-0.0, 3.1688, 6.3376], [1.5844, 4.7532, 7.922], [-0.0, 3.1688, 9.5064], [1.5844, 4.7532, 11.0908], [-0.0, 6.3376, -0.0], [1.5844, 7.922, 1.5844], [-0.0, 6.3376, 3.1688], [1.5844, 7.922, 4.7532], [-0.0, 6.3376, 6.3376], [1.5844, 7.922, 7.922], [-0.0, 6.3376, 9.5064], [1.5844, 7.922, 11.0908], [-0.0, 9.5064, -0.0], [1.5844, 11.0908, 1.5844], [-0.0, 9.5064, 3.1688], [1.5844, 11.0908, 4.7532], [-0.0, 9.5064, 6.3376], [1.5844, 11.0908, 7.922], [-0.0, 9.5064, 9.5064], [1.5844, 11.0908, 11.0908], [3.1688, -0.0, -0.0], [4.7532, 1.5844, 1.5844], [3.1688, -0.0, 3.1688], [4.7532, 1.5844, 4.7532], [3.1688, -0.0, 6.3376], [4.7532, 1.5844, 7.922], [3.1688, -0.0, 9.5064], [4.7532, 1.5844, 11.0908], [3.1688, 3.1688, -0.0], [4.7532, 4.7532, 1.5844], [3.1688, 3.1688, 3.1688], [4.7532, 4.7532, 4.7532], [3.1688, 3.1688, 6.3376], [4.7532, 4.7532, 7.922], [3.1688, 3.1688, 9.5064], [4.7532, 4.7532, 11.0908], [3.1688, 6.3376, -0.0], [4.7532, 7.922, 1.5844], [3.1688, 6.3376, 3.1688], [4.7532, 7.922, 4.7532], [3.1688, 6.3376, 6.3376], [4.7532, 7.922, 7.922], [3.1688, 6.3376, 9.5064], [4.7532, 7.922, 11.0908], [3.1688, 9.5064, -0.0], [4.7532, 11.0908, 1.5844], [3.1688, 9.5064, 3.1688], [4.7532, 11.0908, 4.7532], [3.1688, 9.5064, 6.3376], [4.7532, 11.0908, 7.922], [3.1688, 9.5064, 9.5064], [4.7532, 11.0908, 11.0908], [6.3376, -0.0, -0.0], [7.922, 1.5844, 1.5844], [6.3376, -0.0, 3.1688], [7.922, 1.5844, 4.7532], [6.3376, -0.0, 6.3376], [7.922, 1.5844, 7.922], [6.3376, -0.0, 9.5064], [7.922, 1.5844, 11.0908], [6.3376, 3.1688, -0.0], [7.922, 4.7532, 1.5844], [6.3376, 3.1688, 3.1688], [7.922, 4.7532, 4.7532], [6.3376, 3.1688, 6.3376], [7.922, 4.7532, 7.922], [6.3376, 3.1688, 9.5064], [7.922, 4.7532, 11.0908], [6.3376, 6.3376, -0.0], [7.922, 7.922, 1.5844], [6.3376, 6.3376, 3.1688], [7.922, 7.922, 4.7532], [6.3376, 6.3376, 6.3376], [7.922, 7.922, 7.922], [6.3376, 6.3376, 9.5064], [7.922, 7.922, 11.0908], [6.3376, 9.5064, -0.0], [7.922, 11.0908, 1.5844], [6.3376, 9.5064, 3.1688], [7.922, 11.0908, 4.7532], [6.3376, 9.5064, 6.3376], [7.922, 11.0908, 7.922], [6.3376, 9.5064, 9.5064], [7.922, 11.0908, 11.0908], [9.5064, -0.0, -0.0], [11.0908, 1.5844, 1.5844], [9.5064, -0.0, 3.1688], [11.0908, 1.5844, 4.7532], [9.5064, -0.0, 6.3376], [11.0908, 1.5844, 7.922], [9.5064, -0.0, 9.5064], [11.0908, 1.5844, 11.0908], [9.5064, 3.1688, -0.0], [11.0908, 4.7532, 1.5844], [9.5064, 3.1688, 3.1688], [11.0908, 4.7532, 4.7532], [9.5064, 3.1688, 6.3376], [11.0908, 4.7532, 7.922], [9.5064, 3.1688, 9.5064], [11.0908, 4.7532, 11.0908], [9.5064, 6.3376, -0.0], [11.0908, 7.922, 1.5844], [9.5064, 6.3376, 3.1688], [11.0908, 7.922, 4.7532], [9.5064, 6.3376, 6.3376], [11.0908, 7.922, 7.922], [9.5064, 6.3376, 9.5064], [11.0908, 7.922, 11.0908], [9.5064, 9.5064, -0.0], [11.0908, 11.0908, 1.5844], [9.5064, 9.5064, 3.1688], [11.0908, 11.0908, 4.7532], [9.5064, 9.5064, 6.3376], [11.0908, 11.0908, 7.922], [9.5064, 9.5064, 9.5064], [11.0908, 11.0908, 11.0908]]}}, {"cell": "grain with one Cr", "site": "in place of one W, 14 neighbours at 2.72–3.15 Å and the next at 4.47", "energy_from_the_grain_eV": 0.0, "dft_version": "0.2.0", "k_mesh": [6, 6, 6], "energy_eV": -1323838.7431470307, "stress_GPa": [[0.6302, 0.0, -0.0], [0.0, 0.6302, -0.0], [-0.0, -0.0, 0.6302]], "total_site_moment_bohr_magnetons": 0.0, "start_made_by": "relaxation in the learned potential PET-OMat", "start_angstrom": {"symbols": ["Cr", "W", "W", "W", "W", "W", "W", "W", "W", "W", "W", "W", "W", "W", "W", "W", "W", "W", "W", "W", "W", "W", "W", "W", "W", "W", "W", "W", "W", "W", "W", "W", "W", "W", "W", "W", "W", "W", "W", "W", "W", "W", "W", "W", "W", "W", "W", "W", "W", "W", "W", "W", "W", "W", "W", "W", "W", "W", "W", "W", "W", "W", "W", "W", "W", "W", "W", "W", "W", "W", "W", "W", "W", "W", "W", "W", "W", "W", "W", "W", "W", "W", "W", "W", "W", "W", "W", "W", "W", "W", "W", "W", "W", "W", "W", "W", "W", "W", "W", "W", "W", "W", "W", "W", "W", "W", "W", "W", "W", "W", "W", "W", "W", "W", "W", "W", "W", "W", "W", "W", "W", "W", "W", "W", "W", "W", "W", "W"], "cell": [[12.6752, 0.0, 0.0], [0.0, 12.6752, 0.0], [0.0, 0.0, 12.6752]], "positions": [[0.000457, 0.001355, 0.004553], [1.568791, 1.569689, 1.572886], [0.000457, 0.001355, 3.157289], [1.583697, 1.584595, 4.754598], [0.000457, 0.001355, 6.342153], [1.583697, 1.584595, 7.929707], [0.000457, 0.001355, 9.527016], [1.568791, 1.569689, 11.111419], [0.000457, 3.154092, 0.004553], [1.583697, 4.751401, 1.587793], [0.000457, 3.16477, 3.167967], [1.583933, 4.753108, 4.756305], [0.000457, 3.169043, 6.342153], [1.583933, 4.753108, 7.928], [0.000457, 3.16477, 9.516339], [1.583697, 4.751401, 11.096513], [0.000457, 6.338955, 0.004553], [1.583697, 7.92651, 1.587793], [0.000457, 6.338955, 3.17224], [1.583933, 7.924803, 4.756305], [0.000457, 6.338955, 6.342153], [1.583933, 7.924803, 7.928], [0.000457, 6.338955, 9.512065], [1.583697, 7.92651, 11.096513], [0.000457, 9.523819, 0.004553], [1.568791, 11.108222, 1.572886], [0.000457, 9.513141, 3.167967], [1.583697, 11.093315, 4.754598], [0.000457, 9.508868, 6.342153], [1.583697, 11.093315, 7.929707], [0.000457, 9.513141, 9.516339], [1.568791, 11.108222, 11.111419], [3.153194, 0.001355, 0.004553], [4.750503, 1.584595, 1.587793], [3.163872, 0.001355, 3.167967], [4.75221, 1.584832, 4.756305], [3.168145, 0.001355, 6.342153], [4.75221, 1.584832, 7.928], [3.163872, 0.001355, 9.516339], [4.750503, 1.584595, 11.096513], [3.163872, 3.16477, 0.004553], [4.75221, 4.753108, 1.588029], [3.165901, 3.1668, 3.169997], [4.752532, 4.75343, 4.756627], [3.168302, 3.1692, 6.342153], [4.752532, 4.75343, 7.927678], [3.165901, 3.1668, 9.514309], [4.75221, 4.753108, 11.096277], [3.168145, 6.338955, 0.004553], [4.75221, 7.924803, 1.588029], [3.168302, 6.338955, 3.172398], [4.752532, 7.924481, 4.756627], [3.168733, 6.338955, 6.342153], [4.752532, 7.924481, 7.927678], [3.168302, 6.338955, 9.511908], [4.75221, 7.924803, 11.096277], [3.163872, 9.513141, 0.004553], [4.750503, 11.093315, 1.587793], [3.165901, 9.511111, 3.169997], [4.75221, 11.093079, 4.756305], [3.168302, 9.508711, 6.342153], [4.75221, 11.093079, 7.928], [3.165901, 9.511111, 9.514309], [4.750503, 11.093315, 11.096513], [6.338057, 0.001355, 0.004553], [7.925612, 1.584595, 1.587793], [6.338057, 0.001355, 3.17224], [7.923905, 1.584832, 4.756305], [6.338057, 0.001355, 6.342153], [7.923905, 1.584832, 7.928], [6.338057, 0.001355, 9.512065], [7.925612, 1.584595, 11.096513], [6.338057, 3.169043, 0.004553], [7.923905, 4.753108, 1.588029], [6.338057, 3.1692, 3.172398], [7.923583, 4.75343, 4.756627], [6.338057, 3.169631, 6.342153], [7.923583, 4.75343, 7.927678], [6.338057, 3.1692, 9.511908], [7.923905, 4.753108, 11.096277], [6.338057, 6.338955, 0.004553], [7.923905, 7.924803, 1.588029], [6.338057, 6.338955, 3.172829], [7.923583, 7.924481, 4.756627], [6.338057, 6.338955, 6.342153], [7.923583, 7.924481, 7.927678], [6.338057, 6.338955, 9.511477], [7.923905, 7.924803, 11.096277], [6.338057, 9.508868, 0.004553], [7.925612, 11.093315, 1.587793], [6.338057, 9.508711, 3.172398], [7.923905, 11.093079, 4.756305], [6.338057, 9.508279, 6.342153], [7.923905, 11.093079, 7.928], [6.338057, 9.508711, 9.511908], [7.925612, 11.093315, 11.096513], [9.522921, 0.001355, 0.004553], [11.107324, 1.569689, 1.572886], [9.512243, 0.001355, 3.167967], [11.092417, 1.584595, 4.754598], [9.50797, 0.001355, 6.342153], [11.092417, 1.584595, 7.929707], [9.512243, 0.001355, 9.516339], [11.107324, 1.569689, 11.111419], [9.512243, 3.16477, 0.004553], [11.092417, 4.751401, 1.587793], [9.510213, 3.1668, 3.169997], [11.092181, 4.753108, 4.756305], [9.507812, 3.1692, 6.342153], [11.092181, 4.753108, 7.928], [9.510213, 3.1668, 9.514309], [11.092417, 4.751401, 11.096513], [9.50797, 6.338955, 0.004553], [11.092417, 7.92651, 1.587793], [9.507812, 6.338955, 3.172398], [11.092181, 7.924803, 4.756305], [9.507381, 6.338955, 6.342153], [11.092181, 7.924803, 7.928], [9.507812, 6.338955, 9.511908], [11.092417, 7.92651, 11.096513], [9.512243, 9.513141, 0.004553], [11.107324, 11.108222, 1.572886], [9.510213, 9.511111, 3.169997], [11.092417, 11.093315, 4.754598], [9.507812, 9.508711, 6.342153], [11.092417, 11.093315, 7.929707], [9.510213, 9.511111, 9.514309], [11.107324, 11.108222, 11.111419]]}, "relaxed_by_dft_angstrom": {"symbols": ["Cr", "W", "W", "W", "W", "W", "W", "W", "W", "W", "W", "W", "W", "W", "W", "W", "W", "W", "W", "W", "W", "W", "W", "W", "W", "W", "W", "W", "W", "W", "W", "W", "W", "W", "W", "W", "W", "W", "W", "W", "W", "W", "W", "W", "W", "W", "W", "W", "W", "W", "W", "W", "W", "W", "W", "W", "W", "W", "W", "W", "W", "W", "W", "W", "W", "W", "W", "W", "W", "W", "W", "W", "W", "W", "W", "W", "W", "W", "W", "W", "W", "W", "W", "W", "W", "W", "W", "W", "W", "W", "W", "W", "W", "W", "W", "W", "W", "W", "W", "W", "W", "W", "W", "W", "W", "W", "W", "W", "W", "W", "W", "W", "W", "W", "W", "W", "W", "W", "W", "W", "W", "W", "W", "W", "W", "W", "W", "W"], "cell": [[12.6752, 0.0, 0.0], [0.0, 12.6752, 0.0], [0.0, 0.0, 12.6752]], "positions": [[0.000457, 0.001355, 0.004553], [1.568791, 1.569689, 1.572886], [0.000457, 0.001355, 3.157289], [1.583697, 1.584595, 4.754598], [0.000457, 0.001355, 6.342153], [1.583697, 1.584595, 7.929707], [0.000457, 0.001355, 9.527016], [1.568791, 1.569689, 11.111419], [0.000457, 3.154092, 0.004553], [1.583697, 4.751401, 1.587793], [0.000457, 3.16477, 3.167967], [1.583933, 4.753108, 4.756305], [0.000457, 3.169043, 6.342153], [1.583933, 4.753108, 7.928], [0.000457, 3.16477, 9.516338], [1.583697, 4.751401, 11.096513], [0.000457, 6.338955, 0.004553], [1.583697, 7.92651, 1.587793], [0.000457, 6.338955, 3.17224], [1.583933, 7.924803, 4.756305], [0.000457, 6.338955, 6.342153], [1.583933, 7.924803, 7.928], [0.000457, 6.338955, 9.512065], [1.583697, 7.92651, 11.096513], [0.000457, 9.523819, 0.004553], [1.568791, 11.108222, 1.572886], [0.000457, 9.513141, 3.167967], [1.583697, 11.093315, 4.754598], [0.000457, 9.508868, 6.342153], [1.583697, 11.093315, 7.929707], [0.000457, 9.513141, 9.516338], [1.568791, 11.108222, 11.111419], [3.153194, 0.001355, 0.004553], [4.750503, 1.584595, 1.587793], [3.163872, 0.001355, 3.167967], [4.75221, 1.584831, 4.756305], [3.168145, 0.001355, 6.342153], [4.75221, 1.584831, 7.928], [3.163872, 0.001355, 9.516338], [4.750503, 1.584595, 11.096513], [3.163872, 3.16477, 0.004553], [4.75221, 4.753108, 1.588029], [3.165901, 3.166799, 3.169997], [4.752532, 4.75343, 4.756627], [3.168302, 3.1692, 6.342153], [4.752532, 4.75343, 7.927678], [3.165901, 3.166799, 9.514309], [4.75221, 4.753108, 11.096277], [3.168145, 6.338955, 0.004553], [4.75221, 7.924803, 1.588029], [3.168302, 6.338955, 3.172398], [4.752532, 7.924481, 4.756627], [3.168733, 6.338955, 6.342153], [4.752532, 7.924481, 7.927678], [3.168302, 6.338955, 9.511908], [4.75221, 7.924803, 11.096277], [3.163872, 9.513141, 0.004553], [4.750503, 11.093315, 1.587793], [3.165901, 9.511111, 3.169997], [4.75221, 11.093079, 4.756305], [3.168302, 9.50871, 6.342153], [4.75221, 11.093079, 7.928], [3.165901, 9.511111, 9.514309], [4.750503, 11.093315, 11.096513], [6.338057, 0.001355, 0.004553], [7.925612, 1.584595, 1.587793], [6.338057, 0.001355, 3.17224], [7.923905, 1.584831, 4.756305], [6.338057, 0.001355, 6.342153], [7.923905, 1.584831, 7.928], [6.338057, 0.001355, 9.512065], [7.925612, 1.584595, 11.096513], [6.338057, 3.169043, 0.004553], [7.923905, 4.753108, 1.588029], [6.338057, 3.1692, 3.172398], [7.923583, 4.75343, 4.756627], [6.338057, 3.169631, 6.342153], [7.923583, 4.75343, 7.927678], [6.338057, 3.1692, 9.511908], [7.923905, 4.753108, 11.096277], [6.338057, 6.338955, 0.004553], [7.923905, 7.924803, 1.588029], [6.338057, 6.338955, 3.172829], [7.923583, 7.924481, 4.756627], [6.338057, 6.338955, 6.342153], [7.923583, 7.924481, 7.927678], [6.338057, 6.338955, 9.511477], [7.923905, 7.924803, 11.096277], [6.338057, 9.508868, 0.004553], [7.925612, 11.093315, 1.587793], [6.338057, 9.50871, 3.172398], [7.923905, 11.093079, 4.756305], [6.338057, 9.508279, 6.342153], [7.923905, 11.093079, 7.928], [6.338057, 9.50871, 9.511908], [7.925612, 11.093315, 11.096513], [9.522921, 0.001355, 0.004553], [11.107324, 1.569689, 1.572886], [9.512243, 0.001355, 3.167967], [11.092417, 1.584595, 4.754598], [9.50797, 0.001355, 6.342153], [11.092417, 1.584595, 7.929707], [9.512243, 0.001355, 9.516338], [11.107324, 1.569689, 11.111419], [9.512243, 3.16477, 0.004553], [11.092417, 4.751401, 1.587793], [9.510213, 3.166799, 3.169997], [11.092181, 4.753108, 4.756305], [9.507812, 3.1692, 6.342153], [11.092181, 4.753108, 7.928], [9.510213, 3.166799, 9.514309], [11.092417, 4.751401, 11.096513], [9.50797, 6.338955, 0.004553], [11.092417, 7.92651, 1.587793], [9.507812, 6.338955, 3.172398], [11.092181, 7.924803, 4.756305], [9.507381, 6.338955, 6.342153], [11.092181, 7.924803, 7.928], [9.507812, 6.338955, 9.511908], [11.092417, 7.92651, 11.096513], [9.512243, 9.513141, 0.004553], [11.107324, 11.108222, 1.572886], [9.510213, 9.511111, 3.169997], [11.092417, 11.093315, 4.754598], [9.507812, 9.50871, 6.342153], [11.092417, 11.093315, 7.929707], [9.510213, 9.511111, 9.514309], [11.107324, 11.108222, 11.111419]]}}, {"cell": "clean Σ3(111) tilt boundary", "k_mesh": [5, 5, 2], "energy_eV": -998118.0298213629, "stress_GPa": [[3.2011, 0.0045, -0.0], [0.0045, 3.2063, 0.0], [-0.0, 0.0, 0.6049]], "total_site_moment_bohr_magnetons": 0.0, "start_made_by": "relaxation in the learned potential PET-OMat", "start_angstrom": {"symbols": ["W", "W", "W", "W", "W", "W", "W", "W", "W", "W", "W", "W", "W", "W", "W", "W", "W", "W", "W", "W", "W", "W", "W", "W", "W", "W", "W", "W", "W", "W", "W", "W", "W", "W", "W", "W", "W", "W", "W", "W", "W", "W", "W", "W", "W", "W", "W", "W", "W", "W", "W", "W", "W", "W", "W", "W", "W", "W", "W", "W", "W", "W", "W", "W", "W", "W", "W", "W", "W", "W", "W", "W", "W", "W", "W", "W", "W", "W", "W", "W", "W", "W", "W", "W", "W", "W", "W", "W", "W", "W", "W", "W", "W", "W", "W", "W"], "cell": [[8.96272, -0.0, -0.0], [4.48136, 7.761943, -0.0], [-2.24068, 1.293657, 22.683283]], "positions": [[3.373783, 1.951391, 17.48035], [5.614534, 3.245007, 18.725477], [7.855053, 4.538757, 19.48855], [3.374066, 1.951228, 20.377689], [5.614447, 3.245057, 21.345914], [7.854928, 4.538829, 22.229298], [1.132801, 0.657908, 0.478503], [3.373283, 1.95168, 1.361887], [5.613664, 3.245509, 2.330112], [1.132676, 0.65798, 3.219251], [3.373195, 1.95173, 3.982324], [5.613946, 3.245346, 5.227451], [5.614208, 3.245195, 16.236951], [3.373164, 4.539063, 15.473301], [3.37325, 1.951699, 14.583852], [5.613972, 3.245331, 13.614098], [3.37338, 4.538938, 12.741907], [3.373524, 1.95154, 11.819066], [5.614205, 3.245197, 10.888735], [1.132989, 0.657799, 9.965894], [3.373757, 1.951406, 9.093703], [5.614479, 3.245039, 8.123949], [1.133206, 0.657674, 7.2345], [3.373521, 1.951542, 6.47085], [5.614463, 5.832362, 17.48035], [7.855214, 7.125979, 18.725477], [10.095733, 8.419729, 19.48855], [5.614745, 5.832199, 20.377689], [7.855127, 7.126029, 21.345914], [10.095608, 8.419801, 22.229298], [3.373481, 4.538879, 0.478503], [5.613963, 5.832651, 1.361887], [7.854344, 7.126481, 2.330112], [3.373356, 4.538952, 3.219251], [5.613875, 5.832702, 3.982324], [7.854626, 7.126318, 5.227451], [7.854888, 7.126167, 16.236951], [5.613844, 8.420034, 15.473301], [5.61393, 5.83267, 14.583852], [7.854652, 7.126303, 13.614098], [5.61406, 8.419909, 12.741907], [5.614204, 5.832512, 11.819066], [7.854885, 7.126169, 10.888735], [3.373669, 4.538771, 9.965894], [5.614437, 5.832377, 9.093703], [7.855159, 7.12601, 8.123949], [3.373886, 4.538646, 7.2345], [5.614201, 5.832514, 6.47085], [-1.107577, 1.951391, 17.48035], [1.133174, 3.245007, 18.725477], [3.373693, 4.538757, 19.48855], [-1.107294, 1.951228, 20.377689], [1.133087, 3.245057, 21.345914], [3.373568, 4.538829, 22.229298], [5.614161, 0.657908, 0.478503], [7.854642, 1.95168, 1.361887], [10.095024, 3.245509, 2.330112], [5.614036, 0.65798, 3.219251], [7.854555, 1.95173, 3.982324], [10.095306, 3.245346, 5.227451], [1.132848, 3.245195, 16.236951], [7.854524, 4.539063, 15.473301], [7.85461, 1.951699, 14.583852], [1.132612, 3.245331, 13.614098], [7.85474, 4.538938, 12.741907], [7.854884, 1.95154, 11.819066], [1.132845, 3.245197, 10.888735], [5.614349, 0.657799, 9.965894], [7.855117, 1.951406, 9.093703], [1.133119, 3.245039, 8.123949], [5.614566, 0.657674, 7.2345], [7.854881, 1.951542, 6.47085], [1.133103, 5.832362, 17.48035], [3.373854, 7.125979, 18.725477], [5.614373, 8.419729, 19.48855], [1.133386, 5.832199, 20.377689], [3.373767, 7.126029, 21.345914], [5.614248, 8.419801, 22.229298], [7.854841, 4.538879, 0.478503], [10.095322, 5.832651, 1.361887], [12.335704, 7.126481, 2.330112], [7.854716, 4.538952, 3.219251], [10.095235, 5.832702, 3.982324], [12.335986, 7.126318, 5.227451], [3.373528, 7.126167, 16.236951], [10.095204, 8.420034, 15.473301], [10.09529, 5.83267, 14.583852], [3.373292, 7.126303, 13.614098], [10.09542, 8.419909, 12.741907], [10.095564, 5.832512, 11.819066], [3.373525, 7.126169, 10.888735], [7.855029, 4.538771, 9.965894], [10.095797, 5.832377, 9.093703], [3.373799, 7.12601, 8.123949], [7.855245, 4.538646, 7.2345], [10.095561, 5.832514, 6.47085]]}, "relaxed_by_dft_angstrom": {"symbols": ["W", "W", "W", "W", "W", "W", "W", "W", "W", "W", "W", "W", "W", "W", "W", "W", "W", "W", "W", "W", "W", "W", "W", "W", "W", "W", "W", "W", "W", "W", "W", "W", "W", "W", "W", "W", "W", "W", "W", "W", "W", "W", "W", "W", "W", "W", "W", "W", "W", "W", "W", "W", "W", "W", "W", "W", "W", "W", "W", "W", "W", "W", "W", "W", "W", "W", "W", "W", "W", "W", "W", "W", "W", "W", "W", "W", "W", "W", "W", "W", "W", "W", "W", "W", "W", "W", "W", "W", "W", "W", "W", "W", "W", "W", "W", "W"], "cell": [[8.96272, 0.0, 0.0], [4.48136, 7.761943, 0.0], [-2.24068, 1.293657, 22.683283]], "positions": [[3.37345, 1.951583, 17.48807], [5.614173, 3.245215, 18.728719], [7.8549, 4.538845, 19.471028], [3.373553, 1.951524, 20.388191], [5.614162, 3.245222, 21.335154], [7.854886, 4.538853, 22.244527], [1.132843, 0.657884, 0.463274], [3.373567, 1.951516, 1.372647], [5.614177, 3.245213, 2.31961], [1.132829, 0.657892, 3.236773], [3.373556, 1.951522, 3.979082], [5.61428, 3.245154, 5.219731], [5.614155, 3.245226, 16.237531], [3.373458, 4.538893, 15.479676], [3.373469, 1.951572, 14.577424], [5.614112, 3.245251, 13.626086], [3.373487, 4.538876, 12.730171], [3.373558, 1.951521, 11.828872], [5.614171, 3.245217, 10.878929], [1.132883, 0.657861, 9.97763], [3.373617, 1.951486, 9.081715], [5.614261, 3.245165, 8.130377], [1.132911, 0.657844, 7.228125], [3.373575, 1.951511, 6.47027], [5.61413, 5.832555, 17.48807], [7.854853, 7.126187, 18.728719], [10.09558, 8.419817, 19.471028], [5.614233, 5.832495, 20.388191], [7.854842, 7.126193, 21.335154], [10.095566, 8.419825, 22.244527], [3.373523, 4.538855, 0.463274], [5.614247, 5.832487, 1.372647], [7.854857, 7.126185, 2.31961], [3.373509, 4.538863, 3.236773], [5.614236, 5.832494, 3.979082], [7.85496, 7.126125, 5.219731], [7.854835, 7.126198, 16.237531], [5.614138, 8.419864, 15.479676], [5.614149, 5.832544, 14.577424], [7.854792, 7.126222, 13.626086], [5.614167, 8.419848, 12.730171], [5.614238, 5.832492, 11.828872], [7.854851, 7.126188, 10.878929], [3.373563, 4.538832, 9.97763], [5.614297, 5.832458, 9.081715], [7.854941, 7.126136, 8.130377], [3.373591, 4.538816, 7.228125], [5.614255, 5.832483, 6.47027], [-1.10791, 1.951583, 17.48807], [1.132813, 3.245215, 18.728719], [3.37354, 4.538845, 19.471028], [-1.107807, 1.951524, 20.388191], [1.132802, 3.245222, 21.335154], [3.373526, 4.538853, 22.244527], [5.614203, 0.657884, 0.463274], [7.854927, 1.951516, 1.372647], [10.095537, 3.245213, 2.31961], [5.614189, 0.657892, 3.236773], [7.854916, 1.951522, 3.979082], [10.09564, 3.245154, 5.219731], [1.132795, 3.245226, 16.237531], [7.854818, 4.538893, 15.479676], [7.854829, 1.951572, 14.577424], [1.132752, 3.245251, 13.626086], [7.854847, 4.538876, 12.730171], [7.854918, 1.951521, 11.828872], [1.132811, 3.245217, 10.878929], [5.614243, 0.657861, 9.97763], [7.854977, 1.951486, 9.081715], [1.132901, 3.245165, 8.130377], [5.614271, 0.657844, 7.228125], [7.854935, 1.951511, 6.47027], [1.13277, 5.832555, 17.48807], [3.373493, 7.126187, 18.728719], [5.61422, 8.419817, 19.471028], [1.132873, 5.832495, 20.388191], [3.373482, 7.126193, 21.335154], [5.614206, 8.419825, 22.244527], [7.854883, 4.538855, 0.463274], [10.095607, 5.832487, 1.372647], [12.336217, 7.126185, 2.31961], [7.854869, 4.538863, 3.236773], [10.095596, 5.832494, 3.979082], [12.33632, 7.126125, 5.219731], [3.373475, 7.126198, 16.237531], [10.095498, 8.419864, 15.479676], [10.095509, 5.832544, 14.577424], [3.373432, 7.126222, 13.626086], [10.095527, 8.419848, 12.730171], [10.095598, 5.832492, 11.828872], [3.373491, 7.126188, 10.878929], [7.854923, 4.538832, 9.97763], [10.095657, 5.832458, 9.081715], [3.373581, 7.126136, 8.130377], [7.854951, 4.538816, 7.228125], [10.095615, 5.832483, 6.47027]]}}, {"cell": "Σ3(111) tilt boundary with one Cr", "site": "in place of one W, 0.1 Å from site 1, with like sites only 2.49 Å apart, 11 neighbours at 2.41–3.00 Å and the next at 4.18", "energy_from_the_grain_eV": -0.656, "dft_version": "0.2.0", "k_mesh": [5, 5, 2], "energy_eV": -991103.4464031523, "stress_GPa": [[4.0862, 0.0033, 0.0015], [0.0033, 4.09, -0.0009], [0.0015, -0.0009, 2.1036]], "total_site_moment_bohr_magnetons": 0.0, "start_made_by": "relaxation in the learned potential PET-OMat", "start_angstrom": {"symbols": ["W", "W", "W", "W", "W", "W", "W", "W", "W", "W", "W", "W", "W", "W", "W", "W", "W", "W", "W", "W", "W", "W", "W", "W", "W", "W", "W", "W", "W", "W", "W", "W", "W", "W", "W", "W", "W", "W", "W", "W", "W", "W", "W", "W", "W", "W", "W", "Cr", "W", "W", "W", "W", "W", "W", "W", "W", "W", "W", "W", "W", "W", "W", "W", "W", "W", "W", "W", "W", "W", "W", "W", "W", "W", "W", "W", "W", "W", "W", "W", "W", "W", "W", "W", "W", "W", "W", "W", "W", "W", "W", "W", "W", "W", "W", "W", "W"], "cell": [[8.96272, 0.0, 0.0], [4.48136, 7.761943, 0.0], [-2.24068, 1.293657, 22.683283]], "positions": [[3.375044, 1.955104, 17.491934], [5.616653, 3.248434, 18.736457], [7.856843, 4.542164, 19.483953], [3.375795, 1.954671, 20.402898], [5.615838, 3.248274, 21.349209], [7.857098, 4.542017, 22.261883], [1.13512, 0.657205, 0.485965], [3.374012, 1.955701, 1.388099], [5.61651, 3.26159, 2.350858], [1.13483, 0.648765, 3.269225], [3.378183, 1.953292, 3.985433], [5.615551, 3.257762, 5.237819], [5.61374, 3.250115, 16.239159], [3.373114, 4.543796, 15.475489], [3.373183, 1.956179, 14.571112], [5.613981, 3.249714, 13.619492], [3.373725, 4.543451, 12.718057], [3.372778, 1.956413, 11.816902], [5.614216, 3.250965, 10.863681], [1.132842, 0.658886, 9.95668], [3.368307, 1.958993, 9.064614], [5.614183, 3.264079, 8.110842], [1.132341, 0.612029, 7.186936], [3.371761, 1.957, 6.468138], [5.615451, 5.836234, 17.492664], [7.857153, 7.129093, 18.736457], [10.098325, 8.422673, 19.485025], [5.615783, 5.836041, 20.406123], [7.856884, 7.129878, 21.349209], [10.09981, 8.421816, 22.264915], [3.379096, 4.543885, 0.485965], [5.616252, 5.835772, 1.429586], [7.845687, 7.122639, 2.350858], [3.386261, 4.548356, 3.269225], [5.616899, 5.835398, 4.152953], [7.848523, 7.125382, 5.237819], [7.85424, 7.130775, 16.239159], [5.613566, 8.424373, 15.475489], [5.613868, 5.837148, 14.570037], [7.854709, 7.130766, 13.619492], [5.614171, 8.424017, 12.718057], [5.614245, 5.836929, 11.815296], [7.853742, 7.129937, 10.863681], [3.376501, 4.545017, 9.95668], [5.613909, 5.837124, 9.047889], [7.842369, 7.123409, 8.110842], [3.416829, 4.568879, 7.186936], [5.612899, 5.837707, 6.554204], [-1.106335, 1.954791, 17.49248], [1.134773, 3.248525, 18.736302], [3.375481, 4.543025, 19.484998], [-1.105537, 1.953823, 20.406066], [1.13516, 3.248303, 21.3492], [3.375765, 4.544211, 22.264901], [5.616563, 0.660963, 0.483949], [7.858655, 1.95567, 1.388161], [10.097833, 3.248329, 2.337783], [5.616295, 0.661118, 3.246005], [7.854876, 1.953318, 3.985462], [10.096989, 3.248816, 5.225423], [1.132387, 3.249903, 16.238987], [7.854359, 4.543599, 15.475338], [7.854957, 1.956067, 14.571231], [1.132663, 3.249745, 13.618617], [7.854632, 4.543442, 12.718005], [7.855833, 1.95642, 11.816889], [1.132845, 3.249638, 10.862754], [5.61417, 0.662344, 9.963282], [7.860185, 1.95914, 9.064517], [1.132909, 3.249603, 8.106526], [5.61369, 0.66262, 7.222947], [7.855644, 1.956747, 6.468216], [1.134626, 5.836249, 17.49248], [3.375719, 7.129344, 18.739175], [5.615417, 8.422708, 19.484998], [1.135864, 5.836042, 20.406066], [3.375589, 7.129418, 21.359565], [5.614532, 8.421869, 22.264901], [7.853828, 4.543906, 0.486038], [10.09772, 5.833844, 1.388161], [12.350335, 7.122476, 2.351083], [7.846426, 4.548179, 3.269257], [10.097867, 5.838293, 3.985462], [12.346317, 7.124795, 5.238257], [3.373373, 7.130698, 16.241041], [10.095337, 8.424398, 15.475817], [10.095526, 5.836847, 14.571231], [3.373312, 7.130733, 13.619989], [10.095609, 8.424243, 12.720549], [10.095659, 5.835912, 11.816889], [3.374614, 7.129981, 10.86389], [7.851942, 4.544995, 9.956504], [10.095479, 5.830783, 9.064517], [3.385631, 7.123621, 8.111148], [7.810674, 4.568821, 7.186549], [10.095282, 5.835914, 6.468216]]}, "relaxed_by_dft_angstrom": {"symbols": ["W", "W", "W", "W", "W", "W", "W", "W", "W", "W", "W", "W", "W", "W", "W", "W", "W", "W", "W", "W", "W", "W", "W", "W", "W", "W", "W", "W", "W", "W", "W", "W", "W", "W", "W", "W", "W", "W", "W", "W", "W", "W", "W", "W", "W", "W", "W", "Cr", "W", "W", "W", "W", "W", "W", "W", "W", "W", "W", "W", "W", "W", "W", "W", "W", "W", "W", "W", "W", "W", "W", "W", "W", "W", "W", "W", "W", "W", "W", "W", "W", "W", "W", "W", "W", "W", "W", "W", "W", "W", "W", "W", "W", "W", "W", "W", "W"], "cell": [[8.96272, 0.0, 0.0], [4.48136, 7.761943, 0.0], [-2.24068, 1.293657, 22.683283]], "positions": [[3.374318, 1.955523, 17.492062], [5.616143, 3.248339, 18.738428], [7.856844, 4.542165, 19.486714], [3.375667, 1.954745, 20.405587], [5.615979, 3.248243, 21.351739], [7.857061, 4.542039, 22.265248], [1.135018, 0.65657, 0.487779], [3.375154, 1.955041, 1.392791], [5.616383, 3.261622, 2.354021], [1.134932, 0.650265, 3.274982], [3.378341, 1.953201, 3.987141], [5.615194, 3.257432, 5.227915], [5.614028, 3.249573, 16.240161], [3.374007, 4.543637, 15.474534], [3.372712, 1.956451, 14.568502], [5.614093, 3.249372, 13.618399], [3.373889, 4.543602, 12.715851], [3.373077, 1.95624, 11.815027], [5.614076, 3.248356, 10.861597], [1.132786, 0.659627, 9.957635], [3.367145, 1.959665, 9.058976], [5.61417, 3.260494, 8.106598], [1.132886, 0.606768, 7.174316], [3.372238, 1.956725, 6.465107], [5.614799, 5.83661, 17.491395], [7.85698, 7.129581, 18.738428], [10.09815, 8.422775, 19.48909], [5.616026, 5.835901, 20.407724], [7.85698, 7.129772, 21.351739], [10.100796, 8.421247, 22.268525], [3.379595, 4.544291, 0.487779], [5.616357, 5.835711, 1.435538], [7.845596, 7.122732, 2.354021], [3.385012, 4.547518, 3.274982], [5.616186, 5.835809, 4.164373], [7.84863, 7.125858, 5.227915], [7.854853, 7.130796, 16.240161], [5.61415, 8.42368, 15.474534], [5.61402, 5.837059, 14.567273], [7.855059, 7.13084, 13.618399], [5.614122, 8.423799, 12.715851], [5.614108, 5.837009, 11.815114], [7.855931, 7.131363, 10.861597], [3.375831, 4.544695, 9.957635], [5.614255, 5.836924, 9.049366], [7.845466, 7.125213, 8.106598], [3.421659, 4.571038, 7.174316], [5.61429, 5.836904, 6.571656], [-1.106887, 1.955328, 17.492223], [1.134897, 3.248454, 18.738447], [3.375622, 4.542793, 19.489209], [-1.105645, 1.954327, 20.40756], [1.135247, 3.248252, 21.351757], [3.375662, 4.545607, 22.268628], [5.616415, 0.661048, 0.488165], [7.857632, 1.955053, 1.392768], [10.097801, 3.248348, 2.337777], [5.616386, 0.661065, 3.251441], [7.85452, 1.953286, 3.987066], [10.096519, 3.249088, 5.236271], [1.133011, 3.249543, 16.240464], [7.854429, 4.543559, 15.474311], [7.855469, 1.956349, 14.568294], [1.132764, 3.249685, 13.617786], [7.854331, 4.543616, 12.715857], [7.855196, 1.956236, 11.815055], [1.132694, 3.249726, 10.859504], [5.614164, 0.662348, 9.958705], [7.861356, 1.959652, 9.058991], [1.132772, 3.249681, 8.106277], [5.61435, 0.66224, 7.211403], [7.856171, 1.956645, 6.465083], [1.133885, 5.836458, 17.492223], [3.375397, 7.129529, 18.740477], [5.615689, 8.422702, 19.489209], [1.135373, 5.835884, 20.40756], [3.375584, 7.129421, 21.361264], [5.613272, 8.421261, 22.268628], [7.853175, 4.544283, 0.487815], [10.097743, 5.835039, 1.392768], [12.349896, 7.122729, 2.354008], [7.847496, 4.547562, 3.275016], [10.097717, 5.838617, 3.987066], [12.344589, 7.125793, 5.22788], [3.373536, 7.130604, 16.241535], [10.095615, 8.424238, 15.473905], [10.095539, 5.836263, 14.568294], [3.373156, 7.130823, 13.618457], [10.095459, 8.424329, 12.719639], [10.0955, 5.836556, 11.815055], [3.372224, 7.131361, 10.861712], [7.852446, 4.544704, 9.957648], [10.095621, 5.829514, 9.058991], [3.382931, 7.12518, 8.106593], [7.806943, 4.570975, 7.174226], [10.095634, 5.835507, 6.465083]]}}, {"cell": "Σ3(111) tilt boundary with one Cr", "site": "interstitial, 11 neighbours at 2.24–2.89 Å and the next at 3.96", "energy_from_the_grain_eV": -0.649, "dft_version": "0.2.0", "k_mesh": [5, 5, 2], "energy_eV": -1001500.6720335782, "stress_GPa": [[2.0564, 0.0049, -0.0096], [0.0049, 2.0621, 0.0055], [-0.0096, 0.0055, -2.1866]], "total_site_moment_bohr_magnetons": 0.0, "start_made_by": "relaxation in the learned potential PET-OMat", "start_angstrom": {"symbols": ["W", "W", "W", "W", "W", "W", "W", "W", "W", "W", "W", "W", "W", "W", "W", "W", "W", "W", "W", "W", "W", "W", "W", "W", "W", "W", "W", "W", "W", "W", "W", "W", "W", "W", "W", "W", "W", "W", "W", "W", "W", "W", "W", "W", "W", "W", "W", "W", "W", "W", "W", "W", "W", "W", "W", "W", "W", "W", "W", "W", "W", "W", "W", "W", "W", "W", "W", "W", "W", "W", "W", "W", "W", "W", "W", "W", "W", "W", "W", "W", "W", "W", "W", "W", "W", "W", "W", "W", "W", "W", "W", "W", "W", "W", "W", "W", "Cr"], "cell": [[8.96272, 0.0, 0.0], [4.48136, 7.761943, 0.0], [-2.24068, 1.293657, 22.683283]], "positions": [[3.39077, 1.943779, 17.505856], [5.617901, 3.233232, 18.758919], [7.858567, 4.527716, 19.49698], [3.401525, 1.954598, 20.469529], [5.616758, 3.233892, 21.376267], [7.860247, 4.528794, 22.291112], [1.129066, 0.650233, 0.520093], [3.376341, 1.949162, 1.419189], [5.617022, 3.233739, 2.360871], [1.133285, 0.647798, 3.279846], [3.376512, 1.942566, 4.009282], [5.619766, 3.232155, 5.243161], [5.62108, 3.231397, 16.246946], [3.379943, 4.525317, 15.492169], [3.40552, 1.951443, 14.538199], [5.621626, 3.231082, 13.624918], [3.37885, 4.525948, 12.72265], [3.388301, 1.941024, 11.813692], [5.62216, 3.230773, 10.875879], [1.140723, 0.643503, 9.962053], [3.382936, 1.938078, 9.083533], [5.621943, 3.230899, 8.136469], [1.139671, 0.644109, 7.229909], [3.381619, 1.937967, 6.488796], [5.621034, 5.80671, 17.505856], [7.851897, 7.118063, 18.768809], [10.098538, 8.407458, 19.49698], [5.617043, 5.791986, 20.469529], [7.867138, 7.109262, 21.388595], [10.098443, 8.405465, 22.291112], [3.37643, 4.527346, 0.502305], [5.609159, 5.816515, 1.419189], [7.857862, 7.114619, 2.38176], [3.376198, 4.527479, 3.274314], [5.614955, 5.819665, 4.009282], [7.860878, 7.112877, 5.247161], [7.856922, 7.115161, 16.237822], [5.620791, 8.406191, 15.246526], [5.621772, 5.790105, 14.538199], [7.870701, 7.107206, 13.611824], [5.621862, 8.405574, 12.632803], [5.622185, 5.810225, 11.813692], [7.869315, 7.108006, 10.868938], [3.381008, 4.524702, 9.976807], [5.622054, 5.816344, 9.083533], [7.862769, 7.111785, 8.135217], [3.380747, 4.524853, 7.236669], [5.621493, 5.817542, 6.488796], [-1.113021, 1.944702, 17.507597], [1.136566, 3.226218, 18.768663], [3.375755, 4.527735, 19.496451], [-1.129899, 1.954447, 20.46956], [1.135786, 3.244618, 21.388457], [3.374062, 4.528712, 22.291158], [5.623656, 0.650181, 0.520189], [7.857717, 1.940074, 1.413528], [10.098566, 3.233937, 2.360792], [5.619267, 0.647757, 3.28002], [7.858121, 1.93984, 4.008328], [10.101302, 3.232578, 5.242771], [1.140332, 3.226274, 16.237421], [7.862811, 4.525073, 15.49211], [7.838015, 1.951448, 14.537721], [1.140604, 3.240594, 13.61156], [7.865241, 4.526019, 12.722708], [7.855975, 1.941079, 11.813535], [1.140849, 3.238376, 10.868755], [5.622191, 0.642956, 9.976927], [7.861071, 1.938136, 9.083359], [1.140629, 3.231048, 8.134446], [5.621885, 0.644066, 7.236909], [7.860888, 1.938243, 6.488196], [1.138306, 5.819527, 17.506535], [3.383308, 7.117688, 18.768663], [5.616785, 8.408504, 19.755331], [1.135909, 5.82091, 20.415825], [3.366983, 7.109164, 21.388457], [5.616857, 8.408463, 22.38885], [7.857766, 4.519773, 0.520189], [10.106041, 5.816632, 1.419529], [12.338982, 7.114453, 2.360792], [7.857671, 4.524786, 3.28002], [10.10094, 5.819577, 4.010881], [12.341528, 7.112762, 5.242771], [3.385142, 7.114399, 16.237421], [10.102948, 8.405104, 15.49211], [10.103007, 5.818384, 14.588138], [3.372877, 7.107004, 13.61156], [10.103344, 8.402528, 12.722708], [10.103477, 5.818111, 11.828937], [3.374919, 7.107901, 10.868755], [7.863291, 4.524654, 9.976927], [10.103323, 5.818201, 9.087805], [3.381157, 7.111755, 8.134446], [7.862175, 4.524364, 7.236909], [10.102357, 5.818759, 6.491363], [5.620325, 8.406461, 17.506805]]}, "relaxed_by_dft_angstrom": {"symbols": ["W", "W", "W", "W", "W", "W", "W", "W", "W", "W", "W", "W", "W", "W", "W", "W", "W", "W", "W", "W", "W", "W", "W", "W", "W", "W", "W", "W", "W", "W", "W", "W", "W", "W", "W", "W", "W", "W", "W", "W", "W", "W", "W", "W", "W", "W", "W", "W", "W", "W", "W", "W", "W", "W", "W", "W", "W", "W", "W", "W", "W", "W", "W", "W", "W", "W", "W", "W", "W", "W", "W", "W", "W", "W", "W", "W", "W", "W", "W", "W", "W", "W", "W", "W", "W", "W", "W", "W", "W", "W", "W", "W", "W", "W", "W", "W", "Cr"], "cell": [[8.96272, 0.0, 0.0], [4.48136, 7.761943, 0.0], [-2.24068, 1.293657, 22.683283]], "positions": [[3.352284, 1.923214, 17.507148], [5.618646, 3.232801, 18.767939], [7.859912, 4.526713, 19.499564], [3.403507, 1.954096, 20.472008], [5.618498, 3.232887, 21.381688], [7.859805, 4.527367, 22.293722], [1.13229, 0.648372, 0.524912], [3.377514, 1.945163, 1.421339], [5.617842, 3.233266, 2.368474], [1.135082, 0.646759, 3.283359], [3.376403, 1.943118, 4.016089], [5.619913, 3.23207, 5.243435], [5.620822, 3.231545, 16.246455], [3.379753, 4.525427, 15.493245], [3.404278, 1.951913, 14.534792], [5.620663, 3.231637, 13.620874], [3.379448, 4.525603, 12.721032], [3.386606, 1.941534, 11.809245], [5.621168, 3.231345, 10.873515], [1.1392, 0.644382, 9.958888], [3.380079, 1.937824, 9.083237], [5.620779, 3.23157, 8.131041], [1.13931, 0.644319, 7.218964], [3.382714, 1.937747, 6.489707], [5.619601, 5.850322, 17.507148], [7.864761, 7.110635, 18.771371], [10.100079, 8.406795, 19.499564], [5.618468, 5.790521, 20.472008], [7.868816, 7.108294, 21.395604], [10.099459, 8.406561, 22.293722], [3.377636, 4.52665, 0.52055], [5.613208, 5.817498, 1.421339], [7.858662, 7.114157, 2.387253], [3.377453, 4.526755, 3.279242], [5.614423, 5.819482, 4.016089], [7.86138, 7.112587, 5.248675], [7.87331, 7.105699, 16.23483], [5.620799, 8.406187, 15.257742], [5.620744, 5.790945, 14.534792], [7.869336, 7.107994, 13.605275], [5.620854, 8.406156, 12.649039], [5.620896, 5.811439, 11.809245], [7.867684, 7.108948, 10.869403], [3.379986, 4.525292, 9.970159], [5.620846, 5.818946, 9.083237], [7.862127, 7.112156, 8.128736], [3.380506, 4.524993, 7.22681], [5.622231, 5.816703, 6.489707], [-1.075474, 1.923025, 17.507143], [1.13759, 3.23879, 18.771124], [3.377417, 4.526775, 19.499963], [-1.129377, 1.954146, 20.471919], [1.13685, 3.244199, 21.395318], [3.376578, 4.52726, 22.293774], [5.622632, 0.64844, 0.525173], [7.858789, 1.939454, 1.41575], [10.099221, 3.233378, 2.367508], [5.619494, 0.646933, 3.284309], [7.859265, 1.93918, 4.00931], [10.100352, 3.233228, 5.244102], [1.139141, 3.245757, 16.234234], [7.861716, 4.52556, 15.492934], [7.837393, 1.951808, 14.534525], [1.139541, 3.240632, 13.605228], [7.862381, 4.525567, 12.721456], [7.855347, 1.941441, 11.809479], [1.139565, 3.23825, 10.868709], [5.621469, 0.643929, 9.970862], [7.862042, 1.937576, 9.080652], [1.140104, 3.231914, 8.126402], [5.621338, 0.644357, 7.22943], [7.859433, 1.939082, 6.485198], [1.138168, 5.819607, 17.504061], [3.372931, 7.110516, 18.771124], [5.618557, 8.407481, 19.747074], [1.13704, 5.820258, 20.441542], [3.367877, 7.108451, 21.395318], [5.618354, 8.407599, 22.370724], [7.858762, 4.521531, 0.525173], [10.104436, 5.817559, 1.42148], [12.339794, 7.114164, 2.367508], [7.858498, 4.525002, 3.284309], [10.102812, 5.818496, 4.015637], [12.340489, 7.11326, 5.244102], [3.367674, 7.105689, 16.234234], [10.101979, 8.40581, 15.492934], [10.10218, 5.818861, 14.559452], [3.372312, 7.107905, 13.605228], [10.102305, 8.40523, 12.721456], [10.102387, 5.818741, 11.815029], [3.374387, 7.109075, 10.868709], [7.862087, 4.524793, 9.970862], [10.10266, 5.818583, 9.084005], [3.380144, 7.111777, 8.126402], [7.861651, 4.524692, 7.22943], [10.101352, 5.819339, 6.48934], [5.619685, 8.40683, 17.503078]]}}, {"cell": "Σ3(111) tilt boundary with one Cr", "site": "in place of one W, 0.1 Å from site 2, 13 neighbours at 2.64–3.31 Å and the next at 4.04", "energy_from_the_grain_eV": -0.066, "dft_version": "0.2.0", "k_mesh": [5, 5, 2], "energy_eV": -991102.8764440608, "stress_GPa": [[3.8389, 0.0042, -0.0003], [0.0042, 3.8438, 0.0002], [-0.0003, 0.0002, 1.2537]], "total_site_moment_bohr_magnetons": -0.0, "start_made_by": "relaxation in the learned potential PET-OMat", "start_angstrom": {"symbols": ["W", "W", "W", "W", "W", "W", "W", "W", "W", "W", "W", "W", "W", "W", "W", "W", "W", "W", "W", "W", "W", "W", "W", "W", "W", "W", "W", "W", "W", "W", "W", "W", "W", "W", "W", "W", "W", "W", "W", "W", "W", "W", "W", "W", "W", "W", "W", "W", "W", "W", "W", "W", "W", "W", "W", "W", "W", "W", "W", "W", "W", "W", "W", "W", "W", "W", "W", "W", "W", "W", "Cr", "W", "W", "W", "W", "W", "W", "W", "W", "W", "W", "W", "W", "W", "W", "W", "W", "W", "W", "W", "W", "W", "W", "W", "W", "W"], "cell": [[8.96272, 0.0, 0.0], [4.48136, 7.761943, 0.0], [-2.24068, 1.293657, 22.683283]], "positions": [[3.374987, 1.955137, 17.490858], [5.615646, 3.248646, 18.733612], [7.856165, 4.542556, 19.47773], [3.375104, 1.95507, 20.398005], [5.615372, 3.248765, 21.343949], [7.856279, 4.54249, 22.253925], [1.134288, 0.660943, 0.473568], [3.375131, 1.955055, 1.386407], [5.615587, 3.245852, 2.335024], [1.134007, 0.658741, 3.247499], [3.365253, 1.960757, 4.000774], [5.615689, 3.242834, 5.237862], [5.614151, 3.249627, 16.239461], [3.373456, 4.543275, 15.478504], [3.373806, 1.955819, 14.57656], [5.614614, 3.249566, 13.62348], [3.374068, 4.542876, 12.726452], [3.375098, 1.955074, 11.823769], [5.614905, 3.248958, 10.873314], [1.133658, 0.662429, 9.96792], [3.380449, 1.951983, 9.079648], [5.614888, 3.235523, 8.12515], [1.133282, 0.67135, 7.220495], [3.42616, 1.925593, 6.488746], [5.615565, 5.836168, 17.490602], [7.856465, 7.129859, 18.733612], [10.096731, 8.423593, 19.478211], [5.615838, 5.836009, 20.396996], [7.856225, 7.130036, 21.343949], [10.096508, 8.423722, 22.254508], [3.375443, 4.542737, 0.473568], [5.615484, 5.836214, 1.382016], [7.858855, 7.131307, 2.335024], [3.37721, 4.54408, 3.247499], [5.615711, 5.836084, 3.989712], [7.86152, 7.132727, 5.237862], [7.854868, 7.130663, 16.239461], [5.614188, 8.424336, 15.478504], [5.614559, 5.836749, 14.57574], [7.855153, 7.130292, 13.62348], [5.61484, 8.424007, 12.726452], [5.614944, 5.836525, 11.822981], [7.855824, 7.130344, 10.873314], [3.373841, 4.542539, 9.96792], [5.615035, 5.836473, 9.077157], [7.867452, 7.137077, 8.12515], [3.365926, 4.538403, 7.220495], [5.614395, 5.836843, 6.479602], [-1.106558, 1.95517, 17.490676], [1.134602, 3.248624, 18.733622], [3.374851, 4.542411, 19.478055], [-1.10624, 1.955131, 20.396997], [1.134155, 3.248882, 21.344033], [3.375052, 4.541801, 22.254408], [5.61571, 0.661455, 0.476504], [7.855794, 1.955077, 1.386558], [10.097012, 3.248802, 2.328842], [5.615341, 0.661669, 3.263294], [7.866126, 1.960619, 4.000925], [10.096966, 3.248829, 5.225731], [1.132818, 3.249654, 16.239572], [7.854906, 4.543283, 15.478525], [7.855328, 1.955832, 14.576488], [1.133213, 3.249427, 13.622809], [7.855557, 4.542907, 12.726417], [7.854771, 1.954965, 11.82367], [1.133505, 3.249257, 10.871829], [5.614861, 0.661945, 9.955647], [7.849194, 1.951784, 9.07974], [1.133552, 3.249231, 8.109325], [5.614409, 0.662205, 7.315387], [7.803151, 1.925565, 6.488829], [1.134186, 5.836253, 17.490676], [3.375176, 7.129657, 18.733361], [5.615634, 8.42356, 19.478055], [1.134379, 5.835996, 20.396997], [3.37477, 7.12989, 21.342929], [5.616262, 8.423691, 22.254408], [7.855725, 4.542811, 0.473537], [10.096803, 5.836619, 1.386558], [12.335081, 7.131283, 2.335139], [7.853588, 4.544044, 3.247387], [10.097169, 5.824899, 4.000925], [12.332792, 7.132604, 5.238147], [3.373469, 7.130642, 16.239276], [10.095543, 8.424279, 15.477339], [10.095915, 5.836644, 14.576488], [3.374086, 7.130286, 13.623484], [10.09612, 8.423947, 12.725107], [10.096388, 5.837559, 11.82367], [3.374191, 7.130225, 10.873295], [7.856179, 4.542548, 9.9679], [10.096353, 5.843979, 9.07974], [3.362339, 7.137068, 8.125344], [7.863391, 4.538385, 7.22022], [10.09604, 5.896964, 6.488829]]}, "relaxed_by_dft_angstrom": {"symbols": ["W", "W", "W", "W", "W", "W", "W", "W", "W", "W", "W", "W", "W", "W", "W", "W", "W", "W", "W", "W", "W", "W", "W", "W", "W", "W", "W", "W", "W", "W", "W", "W", "W", "W", "W", "W", "W", "W", "W", "W", "W", "W", "W", "W", "W", "W", "W", "W", "W", "W", "W", "W", "W", "W", "W", "W", "W", "W", "W", "W", "W", "W", "W", "W", "W", "W", "W", "W", "W", "W", "Cr", "W", "W", "W", "W", "W", "W", "W", "W", "W", "W", "W", "W", "W", "W", "W", "W", "W", "W", "W", "W", "W", "W", "W", "W", "W"], "cell": [[8.96272, 0.0, 0.0], [4.48136, 7.761943, 0.0], [-2.24068, 1.293657, 22.683283]], "positions": [[3.374424, 1.955462, 17.489906], [5.615026, 3.248255, 18.733256], [7.856245, 4.54251, 19.477186], [3.374902, 1.955186, 20.396381], [5.615965, 3.249002, 21.344596], [7.856287, 4.542486, 22.252958], [1.134223, 0.659516, 0.473686], [3.376464, 1.954284, 1.387729], [5.615611, 3.243707, 2.337141], [1.13427, 0.658045, 3.243128], [3.359347, 1.964167, 4.002993], [5.615104, 3.24064, 5.237194], [5.614787, 3.250072, 16.239516], [3.374089, 4.542879, 15.477907], [3.37375, 1.955851, 14.577311], [5.614719, 3.249527, 13.623738], [3.373794, 4.542831, 12.72691], [3.375254, 1.954983, 11.824137], [5.614691, 3.249134, 10.873955], [1.133403, 0.663245, 9.968352], [3.378488, 1.953116, 9.083574], [5.614798, 3.236971, 8.124833], [1.13347, 0.66808, 7.221699], [3.428063, 1.924494, 6.493319], [5.614754, 5.836636, 17.49102], [7.856494, 7.130591, 18.733256], [10.096541, 8.423704, 19.479726], [5.615708, 5.836085, 20.395409], [7.856316, 7.129404, 21.344596], [10.095734, 8.424169, 22.254544], [3.376646, 4.543507, 0.473686], [5.615681, 5.836101, 1.377944], [7.860725, 7.132358, 2.337141], [3.377943, 4.544201, 3.243128], [5.615592, 5.836152, 3.98307], [7.863127, 7.134331, 5.237194], [7.854801, 7.129889, 16.239516], [5.614848, 8.423987, 15.477907], [5.614768, 5.836628, 14.574509], [7.855239, 7.13022, 13.623738], [5.614742, 8.424267, 12.72691], [5.614768, 5.836627, 11.823235], [7.855565, 7.130441, 10.873955], [3.373007, 4.542352, 9.968352], [5.614846, 5.836583, 9.075699], [7.866152, 7.13643, 8.124833], [3.368853, 4.539876, 7.221699], [5.614875, 5.836566, 6.472205], [-1.10717, 1.955152, 17.490959], [1.134745, 3.248541, 18.733806], [3.374963, 4.542029, 19.479905], [-1.106251, 1.955205, 20.395296], [1.133848, 3.249059, 21.345219], [3.374967, 4.541038, 22.254599], [5.615729, 0.661444, 0.478492], [7.854842, 1.954296, 1.387797], [10.096976, 3.248824, 2.323443], [5.615544, 0.661551, 3.273334], [7.871894, 1.964166, 4.003088], [10.09655, 3.249069, 5.208426], [1.13336, 3.249341, 16.240473], [7.855454, 4.542967, 15.477973], [7.855681, 1.955936, 14.57743], [1.133303, 3.249374, 13.623059], [7.85566, 4.542848, 12.726905], [7.854253, 1.954982, 11.824154], [1.133377, 3.249331, 10.871823], [5.614787, 0.661988, 9.955783], [7.851233, 1.953126, 9.083606], [1.133443, 3.249293, 8.102606], [5.614923, 0.66191, 7.316088], [7.801589, 1.924517, 6.493368], [1.133895, 5.836791, 17.490959], [3.374674, 7.129946, 18.732452], [5.616021, 8.423655, 19.479905], [1.13431, 5.835969, 20.395296], [3.374866, 7.129836, 21.341881], [5.616881, 8.424147, 22.254599], [7.854666, 4.543422, 0.473683], [10.097003, 5.837832, 1.387797], [12.333218, 7.132358, 2.337244], [7.853222, 4.544256, 3.243334], [10.096982, 5.81813, 4.003088], [12.329859, 7.134297, 5.237117], [3.37467, 7.129949, 16.238754], [10.096029, 8.423999, 15.475991], [10.096002, 5.836286, 14.57743], [3.374129, 7.130261, 13.623694], [10.096084, 8.423967, 12.727697], [10.096115, 5.838, 11.824154], [3.373832, 7.130433, 10.873942], [7.856531, 4.542345, 9.96836], [10.096212, 5.841544, 9.083606], [3.363427, 7.13644, 8.124784], [7.86089, 4.539829, 7.221776], [10.096166, 5.89884, 6.493368]]}}, {"cell": "clean Σ5(310) tilt boundary", "k_mesh": [4, 3, 2], "energy_eV": -1122879.6833611936, "stress_GPa": [[5.3505, -0.0, -0.0], [-0.0, 3.3657, -0.0], [-0.0, -0.0, 0.2856]], "total_site_moment_bohr_magnetons": 0.0, "start_made_by": "relaxation in the learned potential PET-OMat", "start_angstrom": {"symbols": ["W", "W", "W", "W", "W", "W", "W", "W", "W", "W", "W", "W", "W", "W", "W", "W", "W", "W", "W", "W", "W", "W", "W", "W", "W", "W", "W", "W", "W", "W", "W", "W", "W", "W", "W", "W", "W", "W", "W", "W", "W", "W", "W", "W", "W", "W", "W", "W", "W", "W", "W", "W", "W", "W", "W", "W", "W", "W", "W", "W", "W", "W", "W", "W", "W", "W", "W", "W", "W", "W", "W", "W", "W", "W", "W", "W", "W", "W", "W", "W", "W", "W", "W", "W", "W", "W", "W", "W", "W", "W", "W", "W", "W", "W", "W", "W", "W", "W", "W", "W", "W", "W", "W", "W", "W", "W", "W", "W"], "cell": [[9.5064, 0.0, 0.0], [0.0, 10.020625, -0.0], [0.0, 0.0, 18.675206]], "positions": [[2.373036, 4.049415, 14.532093], [3.667235, 2.016267, 15.774028], [3.725442, 5.015273, 16.673245], [2.123932, 3.023642, 17.701114], [0.545757, 0.999343, 0.038928], [3.714557, 4.023416, 1.012449], [2.123932, 1.999118, 2.02547], [2.141042, 5.017799, 3.053339], [3.667235, 3.006492, 3.952556], [1.078836, 2.016267, 13.290159], [2.605029, 0.00496, 12.390942], [2.622139, 3.023642, 11.363073], [1.031514, 0.999343, 10.350052], [8.953514, 9.033728, 9.376531], [2.622139, 1.999118, 8.363511], [1.020629, 0.007487, 7.335642], [1.078836, 3.006492, 6.436425], [2.373036, 0.973344, 5.19449], [3.957436, 9.059728, 14.532093], [5.251635, 7.02658, 15.774028], [5.309842, 0.00496, 16.673245], [3.708332, 8.033954, 17.701114], [2.130157, 6.009656, 0.038928], [5.298957, 9.033728, 1.012449], [3.708332, 7.00943, 2.02547], [3.725442, 0.007487, 3.053339], [5.251635, 8.016805, 3.952556], [2.663236, 7.02658, 13.290159], [4.189429, 5.015273, 12.390942], [4.206539, 8.033954, 11.363073], [2.615914, 6.009656, 10.350052], [1.031514, 4.023416, 9.376531], [4.206539, 7.00943, 8.363511], [2.605029, 5.017799, 7.335642], [2.663236, 8.016805, 6.436425], [3.957436, 5.983657, 5.19449], [5.541836, 4.049415, 14.532093], [6.836035, 2.016267, 15.774028], [6.894242, 5.015273, 16.673245], [5.292732, 3.023642, 17.701114], [3.714557, 0.999343, 0.038928], [6.883357, 4.023416, 1.012449], [5.292732, 1.999118, 2.02547], [5.309842, 5.017799, 3.053339], [6.836035, 3.006492, 3.952556], [4.247636, 2.016267, 13.290159], [5.773829, 0.00496, 12.390942], [5.790939, 3.023642, 11.363073], [4.200314, 0.999343, 10.350052], [2.615914, 9.033728, 9.376531], [5.790939, 1.999118, 8.363511], [4.189429, 0.007487, 7.335642], [4.247636, 3.006492, 6.436425], [5.541836, 0.973344, 5.19449], [7.126236, 9.059728, 14.532093], [8.420435, 7.02658, 15.774028], [8.478642, 0.00496, 16.673245], [6.877132, 8.033954, 17.701114], [5.298957, 6.009656, 0.038928], [8.467757, 9.033728, 1.012449], [6.877132, 7.00943, 2.02547], [6.894242, 0.007487, 3.053339], [8.420435, 8.016805, 3.952556], [5.832036, 7.02658, 13.290159], [7.358229, 5.015273, 12.390942], [7.375339, 8.033954, 11.363073], [5.784714, 6.009656, 10.350052], [4.200314, 4.023416, 9.376531], [7.375339, 7.00943, 8.363511], [5.773829, 5.017799, 7.335642], [5.832036, 8.016805, 6.436425], [7.126236, 5.983657, 5.19449], [8.710636, 4.049415, 14.532093], [0.498435, 2.016267, 15.774028], [0.556642, 5.015273, 16.673245], [8.461532, 3.023642, 17.701114], [6.883357, 0.999343, 0.038928], [0.545757, 4.023416, 1.012449], [8.461532, 1.999118, 2.02547], [8.478642, 5.017799, 3.053339], [0.498435, 3.006492, 3.952556], [7.416436, 2.016267, 13.290159], [8.942629, 0.00496, 12.390942], [8.959739, 3.023642, 11.363073], [7.369114, 0.999343, 10.350052], [5.784714, 9.033728, 9.376531], [8.959739, 1.999118, 8.363511], [7.358229, 0.007487, 7.335642], [7.416436, 3.006492, 6.436425], [8.710636, 0.973344, 5.19449], [0.788636, 9.059728, 14.532093], [2.082835, 7.02658, 15.774028], [2.141042, 0.00496, 16.673245], [0.539532, 8.033954, 17.701114], [8.467757, 6.009656, 0.038928], [2.130157, 9.033728, 1.012449], [0.539532, 7.00943, 2.02547], [0.556642, 0.007487, 3.053339], [2.082835, 8.016805, 3.952556], [9.000836, 7.02658, 13.290159], [1.020629, 5.015273, 12.390942], [1.037739, 8.033954, 11.363073], [8.953514, 6.009656, 10.350052], [7.369114, 4.023416, 9.376531], [1.037739, 7.00943, 8.363511], [8.942629, 5.017799, 7.335642], [9.000836, 8.016805, 6.436425], [0.788636, 5.983657, 5.19449]]}, "relaxed_by_dft_angstrom": {"symbols": ["W", "W", "W", "W", "W", "W", "W", "W", "W", "W", "W", "W", "W", "W", "W", "W", "W", "W", "W", "W", "W", "W", "W", "W", "W", "W", "W", "W", "W", "W", "W", "W", "W", "W", "W", "W", "W", "W", "W", "W", "W", "W", "W", "W", "W", "W", "W", "W", "W", "W", "W", "W", "W", "W", "W", "W", "W", "W", "W", "W", "W", "W", "W", "W", "W", "W", "W", "W", "W", "W", "W", "W", "W", "W", "W", "W", "W", "W", "W", "W", "W", "W", "W", "W", "W", "W", "W", "W", "W", "W", "W", "W", "W", "W", "W", "W", "W", "W", "W", "W", "W", "W", "W", "W", "W", "W", "W", "W"], "cell": [[9.5064, 0.0, 0.0], [0.0, 10.020625, 0.0], [0.0, 0.0, 18.675206]], "positions": [[2.373036, 4.037517, 14.532093], [3.594431, 2.003115, 15.765223], [3.662428, 5.007804, 16.67887], [2.076861, 3.022158, 17.704202], [0.490946, 1.002311, 0.036377], [3.659746, 4.020448, 1.015001], [2.076861, 2.000601, 2.022382], [2.078028, 5.025268, 3.047714], [3.594431, 3.019645, 3.961361], [1.15164, 2.003115, 13.298964], [2.668043, -0.002508, 12.385317], [2.66921, 3.022158, 11.359985], [1.086325, 1.002311, 10.352604], [9.008325, 9.030761, 9.37398], [2.66921, 2.000601, 8.366599], [1.083643, 0.014955, 7.341267], [1.15164, 3.019645, 6.42762], [2.373036, 0.985242, 5.19449], [3.957436, 9.047829, 14.532093], [5.178831, 7.013427, 15.765223], [5.246828, -0.002508, 16.67887], [3.661261, 8.032471, 17.704202], [2.075346, 6.012623, 0.036377], [5.244146, 9.030761, 1.015001], [3.661261, 7.010914, 2.022382], [3.662428, 0.014955, 3.047714], [5.178831, 8.029957, 3.961361], [2.73604, 7.013427, 13.298964], [4.252443, 5.007804, 12.385317], [4.25361, 8.032471, 11.359985], [2.670725, 6.012623, 10.352604], [1.086325, 4.020448, 9.37398], [4.25361, 7.010914, 8.366599], [2.668043, 5.025268, 7.341267], [2.73604, 8.029957, 6.42762], [3.957436, 5.995555, 5.19449], [5.541836, 4.037517, 14.532093], [6.763231, 2.003115, 15.765223], [6.831228, 5.007804, 16.67887], [5.245661, 3.022158, 17.704202], [3.659746, 1.002311, 0.036377], [6.828546, 4.020448, 1.015001], [5.245661, 2.000601, 2.022382], [5.246828, 5.025268, 3.047714], [6.763231, 3.019645, 3.961361], [4.32044, 2.003115, 13.298964], [5.836843, -0.002508, 12.385317], [5.83801, 3.022158, 11.359985], [4.255125, 1.002311, 10.352604], [2.670725, 9.030761, 9.37398], [5.83801, 2.000601, 8.366599], [4.252443, 0.014955, 7.341267], [4.32044, 3.019645, 6.42762], [5.541836, 0.985242, 5.19449], [7.126236, 9.047829, 14.532093], [8.347631, 7.013427, 15.765223], [8.415628, -0.002508, 16.67887], [6.830061, 8.032471, 17.704202], [5.244146, 6.012623, 0.036377], [8.412946, 9.030761, 1.015001], [6.830061, 7.010914, 2.022382], [6.831228, 0.014955, 3.047714], [8.347631, 8.029957, 3.961361], [5.90484, 7.013427, 13.298964], [7.421243, 5.007804, 12.385317], [7.42241, 8.032471, 11.359985], [5.839525, 6.012623, 10.352604], [4.255125, 4.020448, 9.37398], [7.42241, 7.010914, 8.366599], [5.836843, 5.025268, 7.341267], [5.90484, 8.029957, 6.42762], [7.126236, 5.995555, 5.19449], [8.710636, 4.037517, 14.532093], [0.425631, 2.003115, 15.765223], [0.493628, 5.007804, 16.67887], [8.414461, 3.022158, 17.704202], [6.828546, 1.002311, 0.036377], [0.490946, 4.020448, 1.015001], [8.414461, 2.000601, 2.022382], [8.415628, 5.025268, 3.047714], [0.425631, 3.019645, 3.961361], [7.48924, 2.003115, 13.298964], [9.005643, -0.002508, 12.385317], [9.00681, 3.022158, 11.359985], [7.423925, 1.002311, 10.352604], [5.839525, 9.030761, 9.37398], [9.00681, 2.000601, 8.366599], [7.421243, 0.014955, 7.341267], [7.48924, 3.019645, 6.42762], [8.710636, 0.985242, 5.19449], [0.788636, 9.047829, 14.532093], [2.010031, 7.013427, 15.765223], [2.078028, -0.002508, 16.67887], [0.492461, 8.032471, 17.704202], [8.412946, 6.012623, 0.036377], [2.075346, 9.030761, 1.015001], [0.492461, 7.010914, 2.022382], [0.493628, 0.014955, 3.047714], [2.010031, 8.029957, 3.961361], [9.07364, 7.013427, 13.298964], [1.083643, 5.007804, 12.385317], [1.08481, 8.032471, 11.359985], [9.008325, 6.012623, 10.352604], [7.423925, 4.020448, 9.37398], [1.08481, 7.010914, 8.366599], [9.005643, 5.025268, 7.341267], [9.07364, 8.029957, 6.42762], [0.788636, 5.995555, 5.19449]]}}, {"cell": "Σ5(310) tilt boundary with one Cr", "site": "in place of one W, 0.1 Å from site 1, with like sites only 2.57 Å apart, 6 neighbours at 2.50–2.71 Å and the next at 3.06", "energy_from_the_grain_eV": -0.291, "dft_version": "0.2.0", "k_mesh": [4, 3, 2], "energy_eV": -1115864.74762649, "stress_GPa": [[5.9111, -0.0699, -0.1335], [-0.0699, 3.9337, -0.2067], [-0.1335, -0.2067, 1.2844]], "total_site_moment_bohr_magnetons": -0.01, "start_made_by": "relaxation in the learned potential PET-OMat", "start_angstrom": {"symbols": ["W", "W", "W", "W", "W", "W", "W", "W", "W", "W", "W", "W", "W", "W", "W", "W", "W", "W", "W", "W", "W", "W", "W", "W", "W", "W", "W", "W", "W", "W", "W", "W", "W", "W", "W", "W", "W", "W", "W", "W", "W", "W", "W", "W", "W", "W", "W", "W", "W", "W", "W", "W", "W", "W", "W", "W", "W", "W", "W", "W", "W", "W", "W", "W", "W", "W", "W", "W", "W", "W", "W", "W", "W", "W", "W", "W", "W", "W", "W", "W", "W", "W", "W", "W", "W", "W", "W", "W", "W", "W", "W", "Cr", "W", "W", "W", "W", "W", "W", "W", "W", "W", "W", "W", "W", "W", "W", "W", "W"], "cell": [[9.5064, 0.0, 0.0], [0.0, 10.020625, 0.0], [0.0, 0.0, 18.675206]], "positions": [[2.367041, 4.037256, 14.548121], [3.604104, 2.012841, 15.771175], [3.659175, 5.037574, 16.656905], [2.085508, 3.039932, 17.698118], [0.500412, 1.010419, 0.03246], [3.667547, 4.031898, 1.008477], [2.083452, 2.009831, 2.020563], [2.083365, 5.034113, 3.044811], [3.599279, 3.026267, 3.961428], [1.147443, 1.995866, 13.306767], [2.65989, -0.015665, 12.405566], [2.662718, 3.016993, 11.371139], [1.080945, 0.993302, 10.365875], [9.004789, 9.024923, 9.388875], [2.663464, 1.996583, 8.37628], [1.081247, 0.011674, 7.350632], [1.147513, 3.018357, 6.433009], [2.3756, 0.988153, 5.198672], [3.957311, 9.059877, 14.552878], [5.178965, 7.029866, 15.767238], [5.256273, 0.007036, 16.684698], [3.654337, 8.032303, 17.682296], [2.085781, 6.027085, 0.021391], [5.25051, 9.038299, 1.012496], [3.668371, 7.020358, 2.017558], [3.667287, 0.022095, 3.046831], [5.183709, 8.035523, 3.963096], [2.70518, 6.995228, 13.436603], [4.234276, 5.011944, 12.407027], [4.232356, 8.021497, 11.397115], [2.662984, 6.012038, 10.382454], [1.080197, 4.016098, 9.383064], [4.246123, 7.009491, 8.380699], [2.664262, 5.024402, 7.353044], [2.73122, 8.028025, 6.435361], [3.959424, 5.998258, 5.198645], [5.540242, 4.039549, 14.538206], [6.773462, 2.012668, 15.771108], [6.844431, 5.022129, 16.672704], [5.25258, 3.038554, 17.702371], [3.666453, 1.010592, 0.033742], [6.837943, 4.031868, 1.010499], [5.252589, 2.009757, 2.021301], [5.252281, 5.03377, 3.046048], [6.76877, 3.026154, 3.961444], [4.314676, 2.000347, 13.306398], [5.830031, -0.006117, 12.394157], [5.829367, 3.019942, 11.368164], [4.247837, 0.995027, 10.364571], [2.664573, 9.022841, 9.392732], [5.831983, 1.997087, 8.374961], [4.248254, 0.012092, 7.350779], [4.314804, 3.018488, 6.433711], [5.544178, 0.988738, 5.19881], [7.125491, 9.051563, 14.537383], [8.371294, 7.027068, 15.765916], [8.428342, 0.003821, 16.678093], [6.841201, 8.041517, 17.703407], [5.250469, 6.023427, 0.029587], [8.424843, 9.037733, 1.009347], [6.838275, 7.019071, 2.019009], [6.836645, 0.021584, 3.045001], [8.353244, 8.036091, 3.961962], [5.894206, 7.010286, 13.305983], [7.409284, 5.002062, 12.389542], [7.413421, 8.02927, 11.368083], [5.828354, 6.0101, 10.364982], [4.247591, 4.017758, 9.385024], [7.415681, 7.008701, 8.375593], [5.832097, 5.023674, 7.348576], [5.898655, 8.028881, 6.435344], [7.128716, 5.999653, 5.198035], [8.710332, 4.04661, 14.538289], [0.43147, 2.014836, 15.769796], [0.536512, 5.055527, 16.647899], [8.427695, 3.039274, 17.700004], [6.83799, 1.012624, 0.034483], [0.500815, 4.033422, 1.005335], [8.422177, 2.009681, 2.020398], [8.421626, 5.034056, 3.045019], [0.431084, 3.026799, 3.960453], [7.485114, 1.998542, 13.305058], [9.005915, -0.013069, 12.408487], [9.001032, 3.014983, 11.367977], [7.418361, 0.996358, 10.362053], [5.829973, 9.025085, 9.387876], [9.001923, 1.996679, 8.374661], [7.417794, 0.011976, 7.348435], [7.483877, 3.01853, 6.433468], [8.713633, 0.989231, 5.198453], [0.81004, 8.97972, 14.560829], [2.043167, 7.042414, 15.826184], [2.08658, -0.003858, 16.668376], [0.522258, 8.032479, 17.678788], [8.428018, 6.023463, 0.026631], [2.083158, 9.038185, 1.007423], [0.501074, 7.020557, 2.016202], [0.49924, 0.022227, 3.046066], [2.015057, 8.035826, 3.962175], [9.054657, 6.998692, 13.298348], [1.074643, 5.002907, 12.396817], [1.083861, 8.019455, 11.387411], [9.001404, 6.007176, 10.360818], [7.416735, 4.017299, 9.381612], [1.079541, 7.008197, 8.378387], [9.002041, 5.023151, 7.3473], [9.069261, 8.028718, 6.434901], [0.791514, 5.999225, 5.197648]]}, "relaxed_by_dft_angstrom": {"symbols": ["W", "W", "W", "W", "W", "W", "W", "W", "W", "W", "W", "W", "W", "W", "W", "W", "W", "W", "W", "W", "W", "W", "W", "W", "W", "W", "W", "W", "W", "W", "W", "W", "W", "W", "W", "W", "W", "W", "W", "W", "W", "W", "W", "W", "W", "W", "W", "W", "W", "W", "W", "W", "W", "W", "W", "W", "W", "W", "W", "W", "W", "W", "W", "W", "W", "W", "W", "W", "W", "W", "W", "W", "W", "W", "W", "W", "W", "W", "W", "W", "W", "W", "W", "W", "W", "W", "W", "W", "W", "W", "W", "Cr", "W", "W", "W", "W", "W", "W", "W", "W", "W", "W", "W", "W", "W", "W", "W", "W"], "cell": [[9.5064, 0.0, 0.0], [0.0, 10.020625, 0.0], [0.0, 0.0, 18.675206]], "positions": [[2.358947, 4.040391, 14.546543], [3.597289, 2.015303, 15.770476], [3.653004, 5.042571, 16.657311], [2.0775, 3.041396, 17.695571], [0.494351, 1.013379, 0.032679], [3.661271, 4.034419, 1.008331], [2.077312, 2.011099, 2.019565], [2.079839, 5.034882, 3.043139], [3.594174, 3.026836, 3.961908], [1.156544, 1.994723, 13.307599], [2.665015, -0.018034, 12.404697], [2.669326, 3.013841, 11.370858], [1.085945, 0.992313, 10.366616], [9.010189, 9.024797, 9.390319], [2.670141, 1.995793, 8.375972], [1.085783, 0.012517, 7.350419], [1.153938, 3.018148, 6.431822], [2.375316, 0.987354, 5.198459], [3.957669, 9.058673, 14.54514], [5.175371, 7.033969, 15.772711], [5.248949, 0.00794, 16.685611], [3.649934, 8.038493, 17.686801], [2.079756, 6.029379, 0.021904], [5.24492, 9.039834, 1.013869], [3.662598, 7.021029, 2.018282], [3.663075, 0.023386, 3.046445], [5.17679, 8.036041, 3.966531], [2.712011, 6.99103, 13.415294], [4.240715, 5.006197, 12.40446], [4.240689, 8.019285, 11.395404], [2.669257, 6.009042, 10.380079], [1.086584, 4.014907, 9.381778], [4.252646, 7.009146, 8.381173], [2.669488, 5.024593, 7.35308], [2.735688, 8.02851, 6.43552], [3.958154, 5.997358, 5.197693], [5.537472, 4.03965, 14.538813], [6.763111, 2.010865, 15.769626], [6.837478, 5.022481, 16.673865], [5.245176, 3.040423, 17.700716], [3.660869, 1.014447, 0.034424], [6.831468, 4.033195, 1.010199], [5.246791, 2.010996, 2.021659], [5.248216, 5.034169, 3.046149], [6.763257, 3.025668, 3.963418], [4.323326, 2.001171, 13.308434], [5.836021, -0.009339, 12.395336], [5.836844, 3.017553, 11.368347], [4.254172, 0.994857, 10.364357], [2.669989, 9.02323, 9.391534], [5.838918, 1.996226, 8.374604], [4.253612, 0.012243, 7.351218], [4.321319, 3.018255, 6.432758], [5.54363, 0.985413, 5.198411], [7.126093, 9.049928, 14.537113], [8.358051, 7.027299, 15.77186], [8.423585, 0.003721, 16.676362], [6.834305, 8.043719, 17.705325], [5.244246, 6.024865, 0.030253], [8.418138, 9.039953, 1.009845], [6.832347, 7.020951, 2.020648], [6.832712, 0.023539, 3.044909], [8.347343, 8.037393, 3.964261], [5.903567, 7.004313, 13.31042], [7.415029, 4.998946, 12.389589], [7.421442, 8.027772, 11.373765], [5.834777, 6.009845, 10.365828], [4.254168, 4.017508, 9.384644], [7.421964, 7.008684, 8.376702], [5.837368, 5.02429, 7.348872], [5.903886, 8.028507, 6.436677], [7.128069, 5.998767, 5.198245], [8.707172, 4.045294, 14.539134], [0.424242, 2.013712, 15.768813], [0.532654, 5.063363, 16.642173], [8.420271, 3.03977, 17.696588], [6.832347, 1.014466, 0.033641], [0.494347, 4.035991, 1.003891], [8.416412, 2.011176, 2.019507], [8.417094, 5.034144, 3.044441], [0.426323, 3.027565, 3.961081], [7.493619, 1.998351, 13.305812], [9.013684, -0.016708, 12.414993], [9.007283, 3.012085, 11.368558], [7.424275, 0.994481, 10.363438], [5.837367, 9.025142, 9.388193], [9.008054, 1.995775, 8.375494], [7.423287, 0.012647, 7.34787], [7.489799, 3.019845, 6.434317], [8.711155, 0.989831, 5.196922], [0.818309, 8.967055, 14.567309], [2.029873, 7.044988, 15.816097], [2.081551, 0.001524, 16.668835], [0.514032, 8.036679, 17.680893], [8.422554, 6.02466, 0.026294], [2.076782, 9.040362, 1.007228], [0.495168, 7.021267, 2.017385], [0.494459, 0.02323, 3.045279], [2.008633, 8.036952, 3.96378], [9.068725, 6.989699, 13.307251], [1.078669, 4.996139, 12.391625], [1.087905, 8.019947, 11.386108], [9.006818, 6.006446, 10.360975], [7.422412, 4.016567, 9.381302], [1.08581, 7.007717, 8.378501], [9.007121, 5.023989, 7.347465], [9.075578, 8.028448, 6.435549], [0.791173, 5.997818, 5.198017]]}}, {"cell": "Σ5(310) tilt boundary with one Cr", "site": "in place of one W, 0.1 Å from site 3, 13 neighbours at 2.61–3.17 Å and the next at 4.09", "energy_from_the_grain_eV": -0.066, "dft_version": "0.2.0", "k_mesh": [4, 3, 2], "energy_eV": -1115864.529413242, "stress_GPa": [[6.0456, -0.0735, -0.0908], [-0.0735, 4.0783, 0.0678], [-0.0908, 0.0678, 0.948]], "total_site_moment_bohr_magnetons": 0.0, "start_made_by": "relaxation in the learned potential PET-OMat", "start_angstrom": {"symbols": ["W", "W", "W", "W", "W", "W", "W", "W", "W", "W", "W", "W", "W", "W", "W", "W", "W", "W", "W", "W", "W", "W", "W", "W", "W", "W", "W", "W", "W", "W", "W", "W", "W", "W", "W", "W", "W", "W", "W", "W", "W", "W", "W", "W", "W", "W", "W", "W", "W", "W", "W", "W", "W", "W", "W", "W", "W", "W", "W", "W", "W", "Cr", "W", "W", "W", "W", "W", "W", "W", "W", "W", "W", "W", "W", "W", "W", "W", "W", "W", "W", "W", "W", "W", "W", "W", "W", "W", "W", "W", "W", "W", "W", "W", "W", "W", "W", "W", "W", "W", "W", "W", "W", "W", "W", "W", "W", "W", "W"], "cell": [[9.5064, 0.0, 0.0], [0.0, 10.020625, 0.0], [0.0, 0.0, 18.675206]], "positions": [[2.373616, 4.041698, 14.542024], [3.592473, 2.008392, 15.773054], [3.659916, 5.011867, 16.690462], [2.074573, 3.026321, 17.71721], [0.483717, 1.005863, 0.048453], [3.658489, 4.023313, 1.028094], [2.071946, 2.003538, 2.031105], [2.075931, 5.03161, 3.059382], [3.594704, 3.015794, 3.962115], [1.155106, 2.00438, 13.305969], [2.671628, -0.001189, 12.390263], [2.67471, 3.022166, 11.363306], [1.092408, 1.002299, 10.355247], [9.013593, 9.029271, 9.376048], [2.679448, 2.001144, 8.364464], [1.08686, 0.0151, 7.343297], [1.162224, 3.022439, 6.426714], [2.380529, 0.986193, 5.200907], [3.958389, 9.051086, 14.5408], [5.177816, 7.018841, 15.775182], [5.24432, 0.000657, 16.690567], [3.66068, 8.036657, 17.718678], [2.071606, 6.017376, 0.053377], [5.254476, 9.043664, 1.038954], [3.658388, 7.018104, 2.037447], [3.668781, 0.021205, 3.04982], [5.205836, 8.076591, 3.951177], [2.739136, 7.013739, 13.307468], [4.256193, 5.008656, 12.389341], [4.258028, 8.032191, 11.365546], [2.676091, 6.011477, 10.355068], [1.093622, 4.019449, 9.374629], [4.256464, 7.008027, 8.37189], [2.681115, 5.023097, 7.336764], [2.738988, 8.033528, 6.433586], [3.964944, 6.019894, 5.193723], [5.542465, 4.041358, 14.541591], [6.76196, 2.008238, 15.772872], [6.829529, 5.011928, 16.690467], [5.244097, 3.026194, 17.716629], [3.659586, 1.005422, 0.046978], [6.825394, 4.020776, 1.029409], [5.253983, 1.988168, 2.036965], [5.248908, 5.028476, 3.063846], [6.759222, 2.990975, 3.964973], [4.323909, 2.00442, 13.305828], [5.840507, -0.001548, 12.390215], [5.843256, 3.021844, 11.362787], [4.260857, 1.001681, 10.356104], [2.676366, 9.030802, 9.377399], [5.847326, 1.998042, 8.364099], [4.259644, 0.014722, 7.342932], [4.345744, 3.002611, 6.415204], [5.572169, 0.915689, 5.152502], [7.127524, 9.05101, 14.540861], [8.347258, 7.01879, 15.775558], [8.413144, 0.000951, 16.690403], [6.828221, 8.037949, 17.717243], [5.24176, 6.017696, 0.051085], [8.397099, 9.041903, 1.036534], [6.825235, 7.022442, 2.03032], [6.81567, 0.021951, 2.997387], [8.287237, 8.107747, 3.959407], [5.90807, 7.013595, 13.306871], [7.42501, 5.008755, 12.389948], [7.426783, 8.031973, 11.365058], [5.844892, 6.011222, 10.355486], [4.262132, 4.017796, 9.372862], [7.427233, 7.009921, 8.36848], [5.845658, 5.022634, 7.338408], [5.900149, 8.030718, 6.428986], [7.127405, 6.017423, 5.195704], [8.711586, 4.041738, 14.541946], [0.424303, 2.008669, 15.773647], [0.492052, 5.012233, 16.691324], [8.412269, 3.025692, 17.718006], [6.82572, 1.005085, 0.048234], [0.484791, 4.023957, 1.030166], [8.394552, 1.983659, 2.041174], [8.410408, 5.035738, 3.067154], [0.416753, 3.018038, 3.965084], [7.492691, 2.004286, 13.305969], [9.009407, -0.001299, 12.390088], [9.012376, 3.022277, 11.363798], [7.429602, 1.0014, 10.355693], [5.845017, 9.029337, 9.375803], [9.014553, 2.000206, 8.366665], [7.425308, 0.010716, 7.337631], [7.501456, 3.017673, 6.427374], [8.710403, 0.984854, 5.202102], [0.789736, 9.050825, 14.541585], [2.009902, 7.019772, 15.777489], [2.075453, 0.001363, 16.690856], [0.488165, 8.037162, 17.720004], [8.409621, 6.017504, 0.051574], [2.071852, 9.034742, 1.025974], [0.478095, 7.023599, 2.04415], [0.476137, 0.024308, 3.052587], [1.99994, 8.043235, 3.969222], [9.076826, 7.013766, 13.306942], [1.087511, 5.009033, 12.389653], [1.089219, 8.032235, 11.365086], [9.01378, 6.011809, 10.356188], [7.430373, 4.019555, 9.375861], [1.08836, 7.010604, 8.366976], [9.013273, 5.026199, 7.343472], [9.075272, 8.030259, 6.419436], [0.785004, 6.003527, 5.195563]]}, "relaxed_by_dft_angstrom": {"symbols": ["W", "W", "W", "W", "W", "W", "W", "W", "W", "W", "W", "W", "W", "W", "W", "W", "W", "W", "W", "W", "W", "W", "W", "W", "W", "W", "W", "W", "W", "W", "W", "W", "W", "W", "W", "W", "W", "W", "W", "W", "W", "W", "W", "W", "W", "W", "W", "W", "W", "W", "W", "W", "W", "W", "W", "W", "W", "W", "W", "W", "W", "Cr", "W", "W", "W", "W", "W", "W", "W", "W", "W", "W", "W", "W", "W", "W", "W", "W", "W", "W", "W", "W", "W", "W", "W", "W", "W", "W", "W", "W", "W", "W", "W", "W", "W", "W", "W", "W", "W", "W", "W", "W", "W", "W", "W", "W", "W", "W"], "cell": [[9.5064, 0.0, 0.0], [0.0, 10.020625, 0.0], [0.0, 0.0, 18.675206]], "positions": [[2.373447, 4.043398, 14.54164], [3.589123, 2.006738, 15.772576], [3.658225, 5.011968, 16.691333], [2.071005, 3.027543, 17.715719], [0.481161, 1.006829, 0.048504], [3.656315, 4.02472, 1.028327], [2.068883, 2.003785, 2.02905], [2.073529, 5.030385, 3.061777], [3.593502, 3.013026, 3.96364], [1.160174, 2.005401, 13.30678], [2.674759, -0.001601, 12.389331], [2.678204, 3.022545, 11.36221], [1.095954, 1.003292, 10.354941], [9.01722, 9.03069, 9.377149], [2.683991, 2.000296, 8.36199], [1.089329, 0.014791, 7.342311], [1.168911, 3.02093, 6.423647], [2.383267, 0.982268, 5.199698], [3.959012, 9.051553, 14.539317], [5.174738, 7.018488, 15.776165], [5.241341, 0.001256, 16.690823], [3.65615, 8.03721, 17.717059], [2.068035, 6.018319, 0.05421], [5.250768, 9.044533, 1.037447], [3.656739, 7.018316, 2.038114], [3.668714, 0.020328, 3.048452], [5.189191, 8.068056, 3.959783], [2.743185, 7.013868, 13.309048], [4.258707, 5.007542, 12.388408], [4.260326, 8.032091, 11.366123], [2.679337, 6.012304, 10.353852], [1.096918, 4.020036, 9.3727], [4.259062, 7.006785, 8.370489], [2.683248, 5.022081, 7.335072], [2.739066, 8.033689, 6.43362], [3.958948, 6.018354, 5.19532], [5.541967, 4.041993, 14.540986], [6.758623, 2.007381, 15.773113], [6.827025, 5.012948, 16.690454], [5.240469, 3.027058, 17.716357], [3.656291, 1.006637, 0.046344], [6.822983, 4.023474, 1.030252], [5.252196, 1.9894, 2.035724], [5.245867, 5.026677, 3.066112], [6.759548, 2.992038, 3.966039], [4.327766, 2.005789, 13.306135], [5.843616, -0.001646, 12.39096], [5.846759, 3.02176, 11.362312], [4.263395, 1.002424, 10.3564], [2.678981, 9.031418, 9.376456], [5.850637, 1.998082, 8.364508], [4.264371, 0.014074, 7.342665], [4.352012, 2.995817, 6.410351], [5.5811, 0.899636, 5.142847], [7.127068, 9.050323, 14.540269], [8.345262, 7.018016, 15.775797], [8.410056, 0.001625, 16.690322], [6.824594, 8.038317, 17.717558], [5.237617, 6.017959, 0.052353], [8.394958, 9.043537, 1.0356], [6.820299, 7.026072, 2.034803], [6.81711, 0.025381, 2.997123], [8.283246, 8.113495, 3.965461], [5.911446, 7.013269, 13.307645], [7.427382, 5.007422, 12.388543], [7.429789, 8.032439, 11.366295], [5.847162, 6.011263, 10.355491], [4.265148, 4.018633, 9.370349], [7.428923, 7.009049, 8.371725], [5.847338, 5.022941, 7.33327], [5.902299, 8.033223, 6.437394], [7.123325, 6.027196, 5.190888], [8.711645, 4.044391, 14.541058], [0.420411, 2.007923, 15.772963], [0.489404, 5.013021, 16.692691], [8.408151, 3.026515, 17.717459], [6.823619, 1.0059, 0.047177], [0.482974, 4.025098, 1.030981], [8.39004, 1.985918, 2.040195], [8.408315, 5.035596, 3.067977], [0.415357, 3.016285, 3.965862], [7.497691, 2.005873, 13.306954], [9.012837, -0.001443, 12.390652], [9.015884, 3.022699, 11.363858], [7.432879, 1.002281, 10.356856], [5.847149, 9.029712, 9.378429], [9.018545, 2.001367, 8.367447], [7.428667, 0.011494, 7.343471], [7.504444, 3.015381, 6.428075], [8.711924, 0.980118, 5.202117], [0.790101, 9.048123, 14.539237], [2.007132, 7.018183, 15.77963], [2.072252, 0.001938, 16.689465], [0.485218, 8.038064, 17.718716], [8.405474, 6.019262, 0.053164], [2.068977, 9.034954, 1.025245], [0.476075, 7.023243, 2.043436], [0.477259, 0.023999, 3.051753], [1.996561, 8.042178, 3.970221], [9.080075, 7.01332, 13.306476], [1.090387, 5.007573, 12.388195], [1.092623, 8.03214, 11.365024], [9.016802, 6.012731, 10.355506], [7.432735, 4.019861, 9.374937], [1.091301, 7.010118, 8.366817], [9.014515, 5.026015, 7.341303], [9.067767, 8.029756, 6.423408], [0.781609, 6.005941, 5.195724]]}}, {"cell": "Σ5(310) tilt boundary with one Cr", "site": "in place of one W, 0.0 Å from site 4, 14 neighbours at 2.62–3.36 Å and the next at 4.39", "energy_from_the_grain_eV": -0.026, "dft_version": "0.2.0", "k_mesh": [4, 3, 2], "energy_eV": -1115864.4899161141, "stress_GPa": [[6.0472, -0.0249, -0.0349], [-0.0249, 4.0492, -0.0216], [-0.0349, -0.0216, 0.9256]], "total_site_moment_bohr_magnetons": 0.0, "start_made_by": "relaxation in the learned potential PET-OMat", "start_angstrom": {"symbols": ["W", "W", "W", "Cr", "W", "W", "W", "W", "W", "W", "W", "W", "W", "W", "W", "W", "W", "W", "W", "W", "W", "W", "W", "W", "W", "W", "W", "W", "W", "W", "W", "W", "W", "W", "W", "W", "W", "W", "W", "W", "W", "W", "W", "W", "W", "W", "W", "W", "W", "W", "W", "W", "W", "W", "W", "W", "W", "W", "W", "W", "W", "W", "W", "W", "W", "W", "W", "W", "W", "W", "W", "W", "W", "W", "W", "W", "W", "W", "W", "W", "W", "W", "W", "W", "W", "W", "W", "W", "W", "W", "W", "W", "W", "W", "W", "W", "W", "W", "W", "W", "W", "W", "W", "W", "W", "W", "W", "W"], "cell": [[9.5064, 0.0, 0.0], [0.0, 10.020625, 0.0], [0.0, 0.0, 18.675206]], "positions": [[2.37202, 4.042762, 14.543613], [3.568806, 2.034263, 15.808832], [3.651194, 4.991726, 16.69817], [2.080659, 3.0276, 17.722559], [0.511194, 1.025554, 0.029341], [3.646502, 4.013302, 0.998357], [2.080743, 2.009221, 2.011641], [2.081095, 5.027173, 3.044083], [3.597748, 3.024046, 3.959697], [1.143158, 2.000193, 13.321438], [2.663686, 0.000975, 12.396151], [2.666796, 3.021121, 11.375512], [1.084231, 1.003438, 10.362628], [9.006265, 9.031364, 9.38006], [2.667282, 2.001936, 8.373736], [1.083017, 0.015998, 7.346338], [1.149816, 3.021001, 6.431608], [2.375255, 0.989006, 5.195545], [3.954135, 9.048694, 14.545565], [5.177576, 7.010442, 15.774403], [5.247455, 0.007194, 16.678877], [3.664768, 8.037078, 17.707949], [2.079262, 6.002588, 0.035859], [5.246341, 9.037912, 1.013279], [3.664477, 7.013056, 2.022407], [3.664998, 0.020739, 3.046141], [5.181533, 8.033831, 3.961385], [2.731814, 7.017027, 13.305941], [4.249282, 5.009167, 12.39558], [4.251293, 8.033961, 11.367758], [2.668627, 6.012121, 10.360046], [1.0848, 4.019941, 9.382606], [4.251822, 7.011583, 8.37213], [2.667239, 5.025528, 7.346684], [2.734854, 8.031136, 6.430717], [3.959723, 5.997721, 5.195886], [5.54064, 4.044019, 14.543697], [6.769418, 2.012197, 15.773346], [6.837281, 5.010097, 16.685478], [5.241116, 3.027855, 17.711894], [3.650946, 1.024252, 0.029933], [6.832569, 4.023395, 1.01625], [5.245961, 2.005706, 2.020274], [5.24796, 5.027856, 3.046485], [6.766812, 3.023926, 3.960224], [4.314284, 2.002571, 13.331412], [5.832007, 9.7e-05, 12.397152], [5.833127, 3.021451, 11.374463], [4.252371, 1.003919, 10.364728], [2.668851, 9.03176, 9.380641], [5.835559, 2.001928, 8.373747], [4.251697, 0.016013, 7.346944], [4.31863, 3.02068, 6.4312], [5.544591, 0.988561, 5.197265], [7.125876, 9.047026, 14.544026], [8.358384, 7.01071, 15.773794], [8.428304, 0.01005, 16.677692], [6.834495, 8.038313, 17.705421], [5.244875, 6.012981, 0.038962], [8.419693, 9.038168, 1.012278], [6.833787, 7.015674, 2.02124], [6.834145, 0.020667, 3.046305], [8.350216, 8.033584, 3.961137], [5.901616, 7.013935, 13.307742], [7.420078, 5.00778, 12.397334], [7.419133, 8.032873, 11.366854], [5.837587, 6.012145, 10.360447], [4.253013, 4.01979, 9.383468], [7.420559, 7.011469, 8.371725], [5.835776, 5.025535, 7.346776], [5.90341, 8.030995, 6.431061], [7.128423, 5.997443, 5.195258], [8.72002, 4.03286, 14.549107], [0.473538, 2.028443, 15.806197], [0.517464, 4.988056, 16.700191], [8.429975, 3.027524, 17.711935], [6.83385, 1.007002, 0.035607], [0.511109, 4.013612, 0.99899], [8.422327, 2.005552, 2.019927], [8.421336, 5.027525, 3.045536], [0.430127, 3.023733, 3.960438], [7.486133, 2.002662, 13.308273], [9.002438, -0.002082, 12.392525], [9.004859, 3.022081, 11.370151], [7.420867, 1.002854, 10.360934], [5.837316, 9.031678, 9.380936], [9.004887, 2.00148, 8.372952], [7.420313, 0.015825, 7.346121], [7.487231, 3.020808, 6.431503], [8.713362, 0.989015, 5.196982], [0.787898, 9.052222, 14.54406], [2.014739, 7.007328, 15.774682], [2.083012, 0.00858, 16.688155], [0.498386, 8.036809, 17.707409], [8.421154, 6.012541, 0.038573], [2.079781, 9.038126, 1.013514], [0.496983, 7.013415, 2.0222], [0.497034, 0.020688, 3.045979], [2.012647, 8.033643, 3.961435], [9.07006, 7.015189, 13.306126], [1.080993, 5.008465, 12.394925], [1.082504, 8.033291, 11.366217], [9.005931, 6.012225, 10.359752], [7.42164, 4.019919, 9.382675], [1.083101, 7.011426, 8.371697], [9.004732, 5.025566, 7.34647], [9.072484, 8.030985, 6.430706], [0.791003, 5.997586, 5.195961]]}, "relaxed_by_dft_angstrom": {"symbols": ["W", "W", "W", "Cr", "W", "W", "W", "W", "W", "W", "W", "W", "W", "W", "W", "W", "W", "W", "W", "W", "W", "W", "W", "W", "W", "W", "W", "W", "W", "W", "W", "W", "W", "W", "W", "W", "W", "W", "W", "W", "W", "W", "W", "W", "W", "W", "W", "W", "W", "W", "W", "W", "W", "W", "W", "W", "W", "W", "W", "W", "W", "W", "W", "W", "W", "W", "W", "W", "W", "W", "W", "W", "W", "W", "W", "W", "W", "W", "W", "W", "W", "W", "W", "W", "W", "W", "W", "W", "W", "W", "W", "W", "W", "W", "W", "W", "W", "W", "W", "W", "W", "W", "W", "W", "W", "W", "W", "W"], "cell": [[9.5064, 0.0, 0.0], [0.0, 10.020625, 0.0], [0.0, 0.0, 18.675206]], "positions": [[2.374771, 4.044997, 14.539464], [3.567855, 2.036412, 15.806619], [3.645113, 4.990713, 16.701899], [2.077177, 3.02372, 17.721902], [0.505821, 1.024779, 0.030122], [3.641689, 4.011972, 0.999687], [2.074719, 2.006904, 2.013825], [2.077385, 5.025956, 3.044162], [3.594076, 3.023382, 3.961481], [1.158705, 1.999208, 13.321091], [2.670284, -0.001731, 12.393553], [2.672625, 3.021805, 11.372275], [1.089191, 1.004677, 10.36215], [9.011013, 9.032899, 9.379751], [2.67259, 2.002699, 8.373106], [1.087081, 0.017755, 7.346136], [1.154969, 3.02207, 6.431424], [2.373826, 0.987846, 5.195537], [3.951829, 9.048516, 14.546115], [5.171003, 7.006942, 15.772075], [5.242354, 0.008493, 16.679076], [3.659008, 8.036297, 17.70571], [2.074037, 6.00311, 0.037318], [5.240954, 9.036669, 1.013401], [3.659802, 7.012423, 2.022459], [3.660983, 0.019541, 3.045467], [5.176446, 8.031913, 3.963223], [2.737787, 7.018786, 13.304929], [4.253642, 5.008363, 12.395465], [4.256477, 8.034282, 11.366827], [2.673612, 6.014025, 10.359007], [1.089561, 4.02146, 9.382177], [4.257489, 7.012425, 8.371644], [2.671485, 5.027186, 7.346769], [2.740436, 8.031531, 6.429894], [3.957353, 5.994945, 5.195001], [5.543162, 4.043889, 14.542139], [6.766545, 2.011583, 15.776816], [6.832032, 5.01059, 16.687261], [5.235402, 3.027042, 17.711532], [3.644795, 1.023941, 0.029311], [6.827091, 4.023691, 1.01793], [5.240701, 2.004138, 2.020185], [5.244283, 5.026863, 3.046658], [6.760885, 3.023122, 3.962896], [4.320302, 2.001467, 13.33042], [5.837842, -0.000812, 12.396642], [5.83936, 3.022159, 11.375184], [4.257984, 1.005091, 10.364345], [2.67388, 9.033175, 9.379539], [5.841298, 2.002805, 8.373979], [4.25575, 0.017988, 7.346898], [4.322976, 3.021832, 6.430746], [5.542832, 0.987524, 5.197069], [7.123048, 9.044734, 14.544386], [8.350553, 7.008018, 15.771797], [8.422604, 0.009176, 16.677045], [6.828861, 8.037658, 17.703894], [5.23973, 6.01256, 0.038977], [8.413396, 9.037001, 1.013047], [6.828322, 7.014707, 2.022111], [6.830245, 0.019345, 3.047525], [8.345833, 8.03311, 3.963196], [5.906627, 7.014365, 13.306748], [7.425131, 5.007985, 12.396971], [7.425053, 8.034393, 11.367637], [5.842498, 6.013301, 10.360698], [4.258013, 4.021209, 9.382888], [7.425909, 7.012358, 8.371809], [5.840355, 5.027106, 7.346911], [5.908942, 8.032095, 6.430665], [7.125813, 5.996546, 5.194075], [8.723959, 4.037714, 14.547316], [0.460309, 2.030227, 15.802487], [0.512903, 4.988472, 16.703222], [8.424267, 3.027285, 17.712656], [6.829122, 1.006085, 0.036998], [0.504984, 4.012957, 1.002806], [8.416846, 2.004541, 2.020504], [8.416923, 5.027179, 3.046563], [0.424725, 3.022884, 3.961649], [7.493105, 2.002047, 13.312709], [9.008293, -0.002124, 12.393565], [9.010866, 3.022509, 11.372485], [7.425973, 1.004591, 10.361441], [5.842489, 9.032823, 9.380662], [9.009987, 2.002841, 8.373206], [7.424607, 0.017584, 7.346235], [7.492482, 3.021653, 6.431879], [8.711785, 0.9881, 5.196973], [0.783992, 9.050927, 14.543176], [2.008681, 7.005862, 15.773752], [2.078627, 0.011369, 16.686322], [0.491982, 8.036493, 17.705711], [8.415534, 6.012954, 0.039648], [2.073967, 9.036763, 1.012529], [0.491477, 7.012786, 2.02233], [0.493254, 0.019315, 3.045561], [2.008327, 8.032633, 3.962393], [9.077393, 7.016449, 13.305797], [1.086886, 5.007751, 12.393949], [1.087477, 8.034254, 11.365768], [9.010938, 6.013538, 10.359766], [7.426994, 4.021437, 9.383394], [1.088327, 7.012646, 8.371452], [9.009052, 5.027279, 7.346679], [9.077623, 8.031412, 6.430373], [0.788534, 5.99649, 5.195386]]}}, {"cell": "clean Σ5(210) tilt boundary", "k_mesh": [4, 5, 2], "energy_eV": -873348.3189772194, "stress_GPa": [[3.3706, -0.0, -0.0], [-0.0, 5.5311, -0.2072], [-0.0, -0.2072, -0.4242]], "total_site_moment_bohr_magnetons": 0.0, "start_made_by": "relaxation in the learned potential PET-OMat", "start_angstrom": {"symbols": ["W", "W", "W", "W", "W", "W", "W", "W", "W", "W", "W", "W", "W", "W", "W", "W", "W", "W", "W", "W", "W", "W", "W", "W", "W", "W", "W", "W", "W", "W", "W", "W", "W", "W", "W", "W", "W", "W", "W", "W", "W", "W", "W", "W", "W", "W", "W", "W", "W", "W", "W", "W", "W", "W", "W", "W", "W", "W", "W", "W", "W", "W", "W", "W", "W", "W", "W", "W", "W", "W", "W", "W", "W", "W", "W", "W", "W", "W", "W", "W", "W", "W", "W", "W"], "cell": [[9.5064, 0.0, 0.0], [0.0, 7.085652, -0.0], [0.0, 3.306638, 20.520443]], "positions": [[3.970209, 3.600212, 15.519647], [0.779628, 8.123897, 16.835357], [2.358479, 5.814654, 17.08991], [0.761426, 3.705088, 18.057112], [2.355851, 8.637612, 18.879548], [0.770476, 6.485884, 19.421484], [2.352271, 4.395196, 20.117152], [0.767871, 5.997324, 0.43363], [2.354876, 3.906635, 1.129298], [0.771451, 1.754907, 1.671234], [2.345826, 6.687431, 2.49367], [0.774079, 4.577866, 3.460872], [2.364028, 2.268622, 3.715425], [8.723409, 6.792307, 5.031135], [2.373225, 8.440734, 14.781387], [0.788469, 6.260238, 14.281491], [2.377151, 4.167662, 13.43645], [0.790632, 9.103131, 12.713477], [2.374877, 6.957608, 12.073892], [0.790309, 4.85036, 11.343354], [2.374733, 2.725587, 10.60598], [0.790333, 7.666932, 9.944802], [2.374709, 5.542159, 9.207428], [0.790477, 3.434911, 8.47689], [2.375032, 1.289388, 7.837305], [0.792751, 6.224857, 7.114332], [2.372869, 4.132281, 6.269291], [0.788825, 1.951785, 5.769395], [7.139009, 3.600212, 15.519647], [3.948428, 8.123897, 16.835357], [5.527279, 5.814654, 17.08991], [3.930226, 3.705088, 18.057112], [5.524651, 8.637612, 18.879548], [3.939276, 6.485884, 19.421484], [5.521071, 4.395196, 20.117152], [3.936671, 5.997324, 0.43363], [5.523676, 3.906635, 1.129298], [3.940251, 1.754907, 1.671234], [5.514626, 6.687431, 2.49367], [3.942879, 4.577866, 3.460872], [5.532828, 2.268622, 3.715425], [2.385809, 6.792307, 5.031135], [5.542025, 8.440734, 14.781387], [3.957269, 6.260238, 14.281491], [5.545951, 4.167662, 13.43645], [3.959432, 9.103131, 12.713477], [5.543677, 6.957608, 12.073892], [3.959109, 4.85036, 11.343354], [5.543533, 2.725587, 10.60598], [3.959133, 7.666932, 9.944802], [5.543509, 5.542159, 9.207428], [3.959277, 3.434911, 8.47689], [5.543832, 1.289388, 7.837305], [3.961551, 6.224857, 7.114332], [5.541669, 4.132281, 6.269291], [3.957625, 1.951785, 5.769395], [0.801409, 3.600212, 15.519647], [7.117228, 8.123897, 16.835357], [8.696079, 5.814654, 17.08991], [7.099026, 3.705088, 18.057112], [8.693451, 8.637612, 18.879548], [7.108076, 6.485884, 19.421484], [8.689871, 4.395196, 20.117152], [7.105471, 5.997324, 0.43363], [8.692476, 3.906635, 1.129298], [7.109051, 1.754907, 1.671234], [8.683426, 6.687431, 2.49367], [7.111679, 4.577866, 3.460872], [8.701628, 2.268622, 3.715425], [5.554609, 6.792307, 5.031135], [8.710825, 8.440734, 14.781387], [7.126069, 6.260238, 14.281491], [8.714751, 4.167662, 13.43645], [7.128232, 9.103131, 12.713477], [8.712477, 6.957608, 12.073892], [7.127909, 4.85036, 11.343354], [8.712333, 2.725587, 10.60598], [7.127933, 7.666932, 9.944802], [8.712309, 5.542159, 9.207428], [7.128077, 3.434911, 8.47689], [8.712632, 1.289388, 7.837305], [7.130351, 6.224857, 7.114332], [8.710469, 4.132281, 6.269291], [7.126425, 1.951785, 5.769395]]}, "relaxed_by_dft_angstrom": {"symbols": ["W", "W", "W", "W", "W", "W", "W", "W", "W", "W", "W", "W", "W", "W", "W", "W", "W", "W", "W", "W", "W", "W", "W", "W", "W", "W", "W", "W", "W", "W", "W", "W", "W", "W", "W", "W", "W", "W", "W", "W", "W", "W", "W", "W", "W", "W", "W", "W", "W", "W", "W", "W", "W", "W", "W", "W", "W", "W", "W", "W", "W", "W", "W", "W", "W", "W", "W", "W", "W", "W", "W", "W", "W", "W", "W", "W", "W", "W", "W", "W", "W", "W", "W", "W"], "cell": [[9.5064, 0.0, 0.0], [0.0, 7.085652, 0.0], [0.0, 3.306638, 20.520443]], "positions": [[3.996915, 3.588903, 15.539296], [0.775267, 8.171619, 16.817255], [2.34788, 5.810677, 17.122332], [0.736823, 3.701571, 18.064305], [2.341086, 8.6205, 18.886133], [0.757346, 6.487982, 19.422564], [2.335511, 4.38627, 20.125752], [0.751111, 6.006249, 0.42503], [2.341746, 3.904537, 1.128218], [0.756686, 1.772019, 1.664649], [2.321223, 6.690948, 2.486477], [0.76348, 4.581842, 3.42845], [2.359667, 2.2209, 3.733527], [8.750115, 6.803617, 5.011486], [2.380183, 8.383916, 14.762069], [0.794782, 6.221426, 14.262288], [2.389247, 4.145923, 13.441897], [0.799712, 9.100869, 12.711982], [2.382005, 6.95183, 12.055969], [0.797826, 4.84338, 11.342468], [2.383155, 2.723658, 10.603787], [0.798755, 7.668861, 9.946995], [2.382226, 5.549139, 9.208314], [0.797605, 3.440689, 8.494813], [2.384112, 1.29165, 7.8388], [0.804847, 6.246596, 7.108885], [2.379182, 4.171093, 6.288494], [0.795783, 2.008603, 5.788713], [7.165715, 3.588903, 15.539296], [3.944067, 8.171619, 16.817255], [5.51668, 5.810677, 17.122332], [3.905623, 3.701571, 18.064305], [5.509886, 8.6205, 18.886133], [3.926146, 6.487982, 19.422564], [5.504311, 4.38627, 20.125752], [3.919911, 6.006249, 0.42503], [5.510546, 3.904537, 1.128218], [3.925486, 1.772019, 1.664649], [5.490023, 6.690948, 2.486477], [3.93228, 4.581842, 3.42845], [5.528467, 2.2209, 3.733527], [2.412515, 6.803617, 5.011486], [5.548983, 8.383916, 14.762069], [3.963582, 6.221426, 14.262288], [5.558047, 4.145923, 13.441897], [3.968512, 9.100869, 12.711982], [5.550805, 6.95183, 12.055969], [3.966626, 4.84338, 11.342468], [5.551955, 2.723658, 10.603787], [3.967555, 7.668861, 9.946995], [5.551026, 5.549139, 9.208314], [3.966405, 3.440689, 8.494813], [5.552912, 1.29165, 7.8388], [3.973647, 6.246596, 7.108885], [5.547982, 4.171093, 6.288494], [3.964583, 2.008603, 5.788713], [0.828115, 3.588903, 15.539296], [7.112867, 8.171619, 16.817255], [8.68548, 5.810677, 17.122332], [7.074423, 3.701571, 18.064305], [8.678686, 8.6205, 18.886133], [7.094946, 6.487982, 19.422564], [8.673111, 4.38627, 20.125752], [7.088711, 6.006249, 0.42503], [8.679346, 3.904537, 1.128218], [7.094286, 1.772019, 1.664649], [8.658823, 6.690948, 2.486477], [7.10108, 4.581842, 3.42845], [8.697267, 2.2209, 3.733527], [5.581315, 6.803617, 5.011486], [8.717783, 8.383916, 14.762069], [7.132382, 6.221426, 14.262288], [8.726847, 4.145923, 13.441897], [7.137312, 9.100869, 12.711982], [8.719605, 6.95183, 12.055969], [7.135426, 4.84338, 11.342468], [8.720755, 2.723658, 10.603787], [7.136355, 7.668861, 9.946995], [8.719826, 5.549139, 9.208314], [7.135205, 3.440689, 8.494813], [8.721712, 1.29165, 7.8388], [7.142447, 6.246596, 7.108885], [8.716782, 4.171093, 6.288494], [7.133383, 2.008603, 5.788713]]}}, {"cell": "Σ5(210) tilt boundary with one Cr", "site": "in place of one W, 0.1 Å from site 2, 12 neighbours at 2.46–3.19 Å and the next at 4.05, +1.3 µB", "energy_from_the_grain_eV": -0.57, "dft_version": "0.2.0", "k_mesh": [4, 5, 2], "energy_eV": -866333.6452629407, "stress_GPa": [[4.5865, 0.0531, -0.2812], [0.0531, 6.0424, -0.2713], [-0.2812, -0.2713, 1.2201]], "total_site_moment_bohr_magnetons": 1.18, "start_made_by": "relaxation in the learned potential PET-OMat", "start_angstrom": {"symbols": ["W", "W", "W", "W", "W", "W", "W", "W", "W", "W", "W", "W", "W", "W", "W", "W", "W", "W", "W", "W", "W", "W", "W", "W", "W", "W", "W", "W", "W", "W", "W", "W", "W", "W", "W", "W", "W", "W", "W", "W", "W", "W", "W", "W", "W", "W", "W", "W", "W", "W", "W", "W", "W", "W", "W", "W", "W", "W", "W", "W", "W", "W", "W", "W", "W", "W", "W", "W", "Cr", "W", "W", "W", "W", "W", "W", "W", "W", "W", "W", "W", "W", "W", "W", "W"], "cell": [[9.5064, 0.0, 0.0], [0.0, 7.085652, 0.0], [0.0, 3.306638, 20.520443]], "positions": [[4.015073, 3.59268, 15.550589], [0.773445, 8.171477, 16.831255], [2.340114, 5.809624, 17.142623], [0.719394, 3.703397, 18.084055], [2.331454, 8.619433, 18.903388], [0.744122, 6.486034, 19.454977], [2.313515, 4.386023, 20.154488], [0.733956, 6.005576, 0.453651], [2.324484, 3.899659, 1.147677], [0.716846, 1.777999, 1.736511], [2.297131, 6.693362, 2.496149], [0.730182, 4.533748, 3.478601], [2.373309, 2.232461, 3.738579], [8.780108, 6.8355, 5.012251], [2.386673, 8.381816, 14.768079], [0.802417, 6.221794, 14.262202], [2.400128, 4.144345, 13.444801], [0.808819, 9.099647, 12.712117], [2.391178, 6.951358, 12.052087], [0.807254, 4.841304, 11.337786], [2.393347, 2.721593, 10.597874], [0.807773, 7.669342, 9.937262], [2.392673, 5.547949, 9.20075], [0.806546, 3.437796, 8.476776], [2.386681, 1.292912, 7.82369], [0.815044, 6.250099, 7.097616], [2.378901, 4.166183, 6.278005], [0.773537, 2.017678, 5.730875], [7.18236, 3.591697, 15.551111], [3.943306, 8.17629, 16.8294], [5.510491, 5.80974, 17.141863], [3.889751, 3.703551, 18.081617], [5.50244, 8.619785, 18.903042], [3.915597, 6.484893, 19.439759], [5.501102, 4.386672, 20.151919], [3.906202, 6.003469, 0.440127], [5.507029, 3.900792, 1.146387], [3.915388, 1.768812, 1.674668], [5.474169, 6.694699, 2.49055], [3.924424, 4.598979, 3.433895], [5.512734, 2.233727, 3.737766], [2.42959, 6.808399, 5.012432], [5.556425, 8.381858, 14.767965], [3.971333, 6.221728, 14.264169], [5.569459, 4.144433, 13.444291], [3.978083, 9.099071, 12.711961], [5.560698, 6.951354, 12.051823], [3.976633, 4.841968, 11.339177], [5.562726, 2.721408, 10.597173], [3.978547, 7.668121, 9.936296], [5.56284, 5.54803, 9.199458], [3.977291, 3.437744, 8.487126], [5.574283, 1.29265, 7.820765], [3.987711, 6.242587, 7.100661], [5.568127, 4.165171, 6.276039], [3.972856, 2.004701, 5.789373], [0.847111, 3.591521, 15.552255], [7.113104, 8.171888, 16.831117], [8.678577, 5.80867, 17.146564], [7.062174, 3.703524, 18.08257], [8.670422, 8.619532, 18.906726], [7.087646, 6.486334, 19.45364], [8.661194, 4.390508, 20.164477], [7.079999, 6.006142, 0.451914], [8.669414, 3.901614, 1.171198], [7.111669, 1.781122, 1.73136], [8.635593, 6.702786, 2.507821], [7.117079, 4.540689, 3.480421], [8.696749, 2.289714, 3.735336], [5.603962, 6.811877, 5.007732], [8.724743, 8.382536, 14.768279], [7.140462, 6.221925, 14.262018], [8.738116, 4.144877, 13.445848], [7.147115, 9.099448, 12.711641], [8.728915, 6.951338, 12.051766], [7.145462, 4.841189, 11.337299], [8.73105, 2.722035, 10.596933], [7.148053, 7.668841, 9.935648], [8.730015, 5.549681, 9.198381], [7.147252, 3.437329, 8.4748], [8.732544, 1.300844, 7.813917], [7.159814, 6.248763, 7.091389], [8.725724, 4.169637, 6.254107], [7.175839, 2.013996, 5.724057]]}, "relaxed_by_dft_angstrom": {"symbols": ["W", "W", "W", "W", "W", "W", "W", "W", "W", "W", "W", "W", "W", "W", "W", "W", "W", "W", "W", "W", "W", "W", "W", "W", "W", "W", "W", "W", "W", "W", "W", "W", "W", "W", "W", "W", "W", "W", "W", "W", "W", "W", "W", "W", "W", "W", "W", "W", "W", "W", "W", "W", "W", "W", "W", "W", "W", "W", "W", "W", "W", "W", "W", "W", "W", "W", "W", "W", "Cr", "W", "W", "W", "W", "W", "W", "W", "W", "W", "W", "W", "W", "W", "W", "W"], "cell": [[9.5064, 0.0, 0.0], [0.0, 7.085652, 0.0], [0.0, 3.306638, 20.520443]], "positions": [[4.191093, 3.596257, 15.577267], [0.729353, 8.14552, 16.829065], [2.257429, 5.822637, 17.146291], [0.531152, 3.69534, 18.087156], [2.204481, 8.623004, 18.898084], [0.618389, 6.485679, 19.467801], [2.167117, 4.388389, 20.159117], [0.587981, 6.000537, 0.460325], [2.199672, 3.898791, 1.14806], [0.591399, 1.767185, 1.751895], [2.104366, 6.687965, 2.509853], [0.671246, 4.5377, 3.529146], [2.328564, 2.238529, 3.73943], [8.977855, 6.872706, 4.977261], [2.435481, 8.38744, 14.761026], [0.852092, 6.209844, 14.265184], [2.493895, 4.138763, 13.440391], [0.886354, 9.099056, 12.711392], [2.464611, 6.948241, 12.052024], [0.881004, 4.841541, 11.338467], [2.473957, 2.721099, 10.59676], [0.888578, 7.667208, 9.935565], [2.468892, 5.547092, 9.199076], [0.883829, 3.441691, 8.48293], [2.473894, 1.289983, 7.825497], [0.916065, 6.244417, 7.085949], [2.444387, 4.173549, 6.27836], [0.847139, 2.01803, 5.767698], [7.356154, 3.598409, 15.577911], [3.897346, 8.154951, 16.827586], [5.428795, 5.824347, 17.141467], [3.6947, 3.69903, 18.078706], [5.375726, 8.625685, 18.893813], [3.787555, 6.48594, 19.449047], [5.351117, 4.390102, 20.144698], [3.758249, 6.001994, 0.439759], [5.380861, 3.906175, 1.136984], [3.790654, 1.766735, 1.682248], [5.280504, 6.703705, 2.484977], [3.856224, 4.576926, 3.431728], [5.484442, 2.259146, 3.736495], [2.631113, 6.79027, 4.984045], [5.605524, 8.386185, 14.761893], [4.021429, 6.210503, 14.263897], [5.663171, 4.138419, 13.437001], [4.055921, 9.099112, 12.712017], [5.633628, 6.949047, 12.050699], [4.051259, 4.842537, 11.337242], [5.643778, 2.721878, 10.594145], [4.061255, 7.668836, 9.937899], [5.641721, 5.549248, 9.196386], [4.05554, 3.440917, 8.486298], [5.659778, 1.295057, 7.815234], [4.091699, 6.248252, 7.10689], [5.62586, 4.174328, 6.270715], [4.031914, 1.997295, 5.79196], [1.027898, 3.596108, 15.581943], [7.072617, 8.153248, 16.827862], [8.59717, 5.816337, 17.137133], [6.871617, 3.696175, 18.08106], [8.54645, 8.621165, 18.902766], [6.960888, 6.487106, 19.454694], [8.518336, 4.391504, 20.158641], [6.932398, 6.000234, 0.448383], [8.546335, 3.905802, 1.174855], [6.974858, 1.77693, 1.712769], [8.435151, 6.708966, 2.501413], [7.051126, 4.559953, 3.496928], [8.649763, 2.305538, 3.738442], [5.786589, 6.806145, 4.962654], [8.774283, 8.391629, 14.760653], [7.189566, 6.210354, 14.265173], [8.832051, 4.141633, 13.44607], [7.2253, 9.099209, 12.711047], [8.801544, 6.947706, 12.050742], [7.221108, 4.841949, 11.335994], [8.810789, 2.722969, 10.596584], [7.229183, 7.669007, 9.932713], [8.806495, 5.547853, 9.193007], [7.224735, 3.440641, 8.473039], [8.814373, 1.298958, 7.817164], [7.263865, 6.248689, 7.080686], [8.783271, 4.170657, 6.248399], [7.231544, 2.001788, 5.731116]]}}, {"cell": "Σ5(210) tilt boundary with one Cr", "site": "in place of one W, 0.1 Å from site 5, 12 neighbours at 2.44–3.16 Å and the next at 3.47", "energy_from_the_grain_eV": -0.489, "dft_version": "0.2.0", "k_mesh": [4, 5, 2], "energy_eV": -866333.5720992632, "stress_GPa": [[4.7187, 0.1102, -0.2353], [0.1102, 6.1826, -0.3928], [-0.2353, -0.3928, 0.9921]], "total_site_moment_bohr_magnetons": 0.0, "start_made_by": "relaxation in the learned potential PET-OMat", "start_angstrom": {"symbols": ["W", "W", "W", "W", "W", "W", "W", "W", "W", "W", "W", "W", "W", "W", "W", "W", "W", "W", "W", "W", "W", "W", "W", "W", "W", "W", "W", "Cr", "W", "W", "W", "W", "W", "W", "W", "W", "W", "W", "W", "W", "W", "W", "W", "W", "W", "W", "W", "W", "W", "W", "W", "W", "W", "W", "W", "W", "W", "W", "W", "W", "W", "W", "W", "W", "W", "W", "W", "W", "W", "W", "W", "W", "W", "W", "W", "W", "W", "W", "W", "W", "W", "W", "W", "W"], "cell": [[9.5064, 0.0, 0.0], [0.0, 7.085652, 0.0], [0.0, 3.306638, 20.520443]], "positions": [[4.013649, 3.592139, 15.545519], [0.775925, 8.173758, 16.825204], [2.343203, 5.809111, 17.137588], [0.725045, 3.701074, 18.074096], [2.335091, 8.616144, 18.900939], [0.750145, 6.484148, 19.439354], [2.328223, 4.382848, 20.146106], [0.741983, 6.003519, 0.443352], [2.3346, 3.89814, 1.156228], [0.749342, 1.767933, 1.685773], [2.320185, 6.688424, 2.504808], [0.759482, 4.595078, 3.436029], [2.295464, 2.197369, 3.800359], [8.839202, 6.837639, 5.019066], [2.387009, 8.383316, 14.76393], [0.802064, 6.223253, 14.259255], [2.399547, 4.146448, 13.44108], [0.807939, 9.101838, 12.709693], [2.390033, 6.953548, 12.048766], [0.805786, 4.844376, 11.335819], [2.391362, 2.724093, 10.595217], [0.806838, 7.674898, 9.937469], [2.392401, 5.551647, 9.198878], [0.805518, 3.440771, 8.476338], [2.375606, 1.304007, 7.812091], [0.814648, 6.26198, 7.119037], [2.359047, 4.157022, 6.268483], [0.802023, 2.052774, 5.817067], [7.182794, 3.592301, 15.545588], [3.944443, 8.17246, 16.825289], [5.511635, 5.809481, 17.138194], [3.894477, 3.701495, 18.075286], [5.504087, 8.617721, 18.899312], [3.918972, 6.484464, 19.442663], [5.495361, 4.385613, 20.150349], [3.911436, 6.002797, 0.439522], [5.50346, 3.898862, 1.149701], [3.90713, 1.775051, 1.701445], [5.476753, 6.690069, 2.489076], [3.922477, 4.571626, 3.46979], [5.527271, 2.234992, 3.752209], [2.360057, 6.828148, 5.023927], [5.555751, 8.383081, 14.763866], [3.971221, 6.222896, 14.259445], [5.568078, 4.146085, 13.440661], [3.976997, 9.10053, 12.708441], [5.558786, 6.953357, 12.047022], [3.975913, 4.843897, 11.335931], [5.560516, 2.723496, 10.594847], [3.973563, 7.669752, 9.932309], [5.559796, 5.5499, 9.193884], [3.971332, 3.440608, 8.484054], [5.561437, 1.288165, 7.827921], [3.976076, 6.240829, 7.08533], [5.555089, 4.1693, 6.286399], [3.956225, 2.006076, 5.793018], [0.844629, 3.592459, 15.545185], [7.113607, 8.172945, 16.825121], [8.680341, 5.809242, 17.137202], [7.061496, 3.701551, 18.075251], [8.673155, 8.616399, 18.90032], [7.087306, 6.484727, 19.442248], [8.662988, 4.383012, 20.145335], [7.079849, 6.003195, 0.440379], [8.672627, 3.899132, 1.154133], [7.097347, 1.775168, 1.699728], [8.633908, 6.689484, 2.504026], [7.101666, 4.574641, 3.471625], [8.754385, 2.211404, 3.795039], [5.591886, 6.820725, 5.008712], [8.724451, 8.383167, 14.763897], [7.139368, 6.222814, 14.259577], [8.736551, 4.146406, 13.440854], [7.145437, 9.100443, 12.708228], [8.727419, 6.953604, 12.048704], [7.142564, 4.843954, 11.335682], [8.72946, 2.724174, 10.594862], [7.147229, 7.669698, 9.931113], [8.726102, 5.551936, 9.198407], [7.146975, 3.441073, 8.483188], [8.746506, 1.303621, 7.811544], [7.161676, 6.241132, 7.079616], [8.750763, 4.158654, 6.269391], [7.153293, 2.006372, 5.792344]]}, "relaxed_by_dft_angstrom": {"symbols": ["W", "W", "W", "W", "W", "W", "W", "W", "W", "W", "W", "W", "W", "W", "W", "W", "W", "W", "W", "W", "W", "W", "W", "W", "W", "W", "W", "Cr", "W", "W", "W", "W", "W", "W", "W", "W", "W", "W", "W", "W", "W", "W", "W", "W", "W", "W", "W", "W", "W", "W", "W", "W", "W", "W", "W", "W", "W", "W", "W", "W", "W", "W", "W", "W", "W", "W", "W", "W", "W", "W", "W", "W", "W", "W", "W", "W", "W", "W", "W", "W", "W", "W", "W", "W"], "cell": [[9.5064, 0.0, 0.0], [0.0, 7.085652, 0.0], [0.0, 3.306638, 20.520443]], "positions": [[4.168721, 3.597776, 15.570667], [0.738291, 8.154944, 16.823441], [2.271986, 5.817596, 17.134744], [0.550892, 3.693293, 18.07471], [2.221732, 8.615315, 18.897602], [0.63675, 6.481737, 19.446551], [2.195061, 4.3817, 20.147631], [0.608233, 5.996752, 0.441471], [2.218781, 3.889974, 1.158219], [0.630128, 1.758999, 1.695255], [2.134946, 6.686375, 2.501783], [0.693942, 4.576275, 3.452356], [2.2377, 2.201335, 3.821302], [9.017933, 6.878907, 4.973934], [2.432315, 8.391135, 14.758489], [0.847896, 6.214198, 14.263095], [2.484455, 4.143961, 13.437139], [0.878778, 9.103476, 12.710081], [2.456912, 6.953455, 12.04871], [0.874223, 4.847597, 11.336339], [2.464623, 2.72729, 10.593641], [0.881955, 7.677258, 9.934452], [2.460645, 5.554453, 9.196674], [0.875525, 3.448882, 8.476894], [2.448936, 1.307401, 7.80996], [0.915675, 6.264797, 7.101788], [2.419414, 4.156335, 6.268619], [0.85534, 2.054401, 5.828897], [7.340059, 3.596448, 15.571807], [3.906044, 8.152819, 16.824478], [5.439255, 5.81859, 17.138988], [3.721963, 3.692231, 18.077011], [5.389956, 8.616929, 18.89564], [3.804627, 6.479244, 19.451729], [5.35863, 4.382263, 20.151503], [3.778868, 5.992806, 0.443066], [5.385437, 3.892158, 1.146617], [3.787663, 1.757812, 1.716704], [5.294978, 6.682499, 2.500164], [3.853654, 4.544721, 3.47074], [5.493574, 2.238, 3.749667], [2.574364, 6.809756, 4.996662], [5.600503, 8.391162, 14.758949], [4.01767, 6.214222, 14.261214], [5.653197, 4.142993, 13.437124], [4.047898, 9.103564, 12.709032], [5.626305, 6.953513, 12.048344], [4.044424, 4.847397, 11.335745], [5.634547, 2.726363, 10.594455], [4.049042, 7.6747, 9.935301], [5.632356, 5.554337, 9.196141], [4.042614, 3.44543, 8.485531], [5.638406, 1.293137, 7.828873], [4.077583, 6.25026, 7.102501], [5.611206, 4.18468, 6.282869], [4.009374, 2.005783, 5.798151], [1.005489, 3.598746, 15.571278], [7.073405, 8.151011, 16.823778], [8.609359, 5.81543, 17.13058], [6.886828, 3.691435, 18.077357], [8.558196, 8.61849, 18.892516], [6.972235, 6.480802, 19.447992], [8.529644, 4.383321, 20.138904], [6.946431, 5.995817, 0.444772], [8.557341, 3.897353, 1.139407], [6.978675, 1.762057, 1.698203], [8.470341, 6.689932, 2.498926], [7.031996, 4.566818, 3.464739], [8.692904, 2.26673, 3.780107], [5.763078, 6.80955, 4.990893], [8.76984, 8.39147, 14.758111], [7.185531, 6.213607, 14.261162], [8.82117, 4.144593, 13.439292], [7.216848, 9.10294, 12.708021], [8.794607, 6.953572, 12.048355], [7.212858, 4.847663, 11.333853], [8.803035, 2.728055, 10.592952], [7.223663, 7.674602, 9.930281], [8.79975, 5.556875, 9.195316], [7.218212, 3.448952, 8.480317], [8.828034, 1.308263, 7.807165], [7.265559, 6.253113, 7.081488], [8.810733, 4.169627, 6.267238], [7.203734, 2.011218, 5.798282]]}}, {"cell": "Σ5(210) tilt boundary with one Cr", "site": "in place of one W, 0.1 Å from site 4, 12 neighbours at 2.40–3.18 Å and the next at 4.07", "energy_from_the_grain_eV": -0.294, "dft_version": "0.2.0", "k_mesh": [4, 5, 2], "energy_eV": -866333.385601617, "stress_GPa": [[4.1583, -0.0134, -0.0404], [-0.0134, 6.2706, -0.2571], [-0.0404, -0.2571, 0.6957]], "total_site_moment_bohr_magnetons": -0.0, "start_made_by": "relaxation in the learned potential PET-OMat", "start_angstrom": {"symbols": ["W", "W", "W", "Cr", "W", "W", "W", "W", "W", "W", "W", "W", "W", "W", "W", "W", "W", "W", "W", "W", "W", "W", "W", "W", "W", "W", "W", "W", "W", "W", "W", "W", "W", "W", "W", "W", "W", "W", "W", "W", "W", "W", "W", "W", "W", "W", "W", "W", "W", "W", "W", "W", "W", "W", "W", "W", "W", "W", "W", "W", "W", "W", "W", "W", "W", "W", "W", "W", "W", "W", "W", "W", "W", "W", "W", "W", "W", "W", "W", "W", "W", "W", "W", "W"], "cell": [[9.5064, 0.0, 0.0], [0.0, 7.085652, 0.0], [0.0, 3.306638, 20.520443]], "positions": [[4.008774, 3.583454, 15.534543], [0.780647, 8.1819, 16.824271], [2.348061, 5.778424, 17.109284], [0.760333, 3.68058, 18.144304], [2.339499, 8.632666, 18.876131], [0.771851, 6.467836, 19.393258], [2.333749, 4.372874, 20.094324], [0.768207, 5.999527, 0.4166], [2.355314, 3.894413, 1.110105], [0.770218, 1.765412, 1.652305], [2.345361, 6.685724, 2.47893], [0.774393, 4.579348, 3.420277], [2.364952, 2.219316, 3.726982], [8.735195, 6.803582, 5.010746], [2.373362, 8.397719, 14.778745], [0.791351, 6.218358, 14.293241], [2.36882, 4.157795, 13.497421], [0.794126, 9.115681, 12.741309], [2.37495, 6.960022, 12.072874], [0.792556, 4.849837, 11.371885], [2.376014, 2.733394, 10.622762], [0.793465, 7.677825, 9.963337], [2.375139, 5.556063, 9.222564], [0.792169, 3.447614, 8.506681], [2.378185, 1.299129, 7.846923], [0.797148, 6.254793, 7.118525], [2.375516, 4.177245, 6.29497], [0.792004, 2.014438, 5.790393], [7.121196, 3.583454, 15.534543], [3.942762, 8.158382, 16.824114], [5.527593, 5.803092, 17.112543], [3.898934, 3.695331, 18.051818], [5.523418, 8.617587, 18.880144], [3.936297, 6.480087, 19.411343], [5.521407, 4.380394, 20.110238], [3.934466, 6.000046, 0.415409], [5.525051, 3.895851, 1.115233], [3.936855, 1.764337, 1.652278], [5.513533, 6.685872, 2.477106], [3.943281, 4.57897, 3.418658], [5.533847, 2.217279, 3.725709], [2.394775, 6.803582, 5.010746], [5.545204, 8.382073, 14.772608], [3.957333, 6.232493, 14.270365], [5.550348, 4.157677, 13.444541], [3.960091, 9.111265, 12.725579], [5.545369, 6.962091, 12.064913], [3.955215, 4.850884, 11.360476], [5.546665, 2.732142, 10.61513], [3.961539, 7.6768, 9.95746], [5.545756, 5.556077, 9.219067], [3.960132, 3.447574, 8.505236], [5.547326, 1.298724, 7.844846], [3.9655, 6.254144, 7.116755], [5.544551, 4.177272, 6.293183], [3.960499, 2.014002, 5.790025], [0.811785, 3.596311, 15.740142], [7.124932, 8.158382, 16.824114], [8.707124, 5.778424, 17.109284], [7.128132, 3.695331, 18.051818], [8.707337, 8.632666, 18.876131], [7.113805, 6.480087, 19.411343], [8.709064, 4.372874, 20.094324], [7.108347, 6.000046, 0.415409], [8.694788, 3.894413, 1.110105], [7.109981, 1.764337, 1.652278], [8.681705, 6.685724, 2.47893], [7.111905, 4.57897, 3.418658], [8.702742, 2.219316, 3.726982], [5.564985, 6.803636, 5.009285], [8.717045, 8.397719, 14.778745], [7.131769, 6.232493, 14.270365], [8.731876, 4.157795, 13.497421], [7.13456, 9.111265, 12.725579], [8.715787, 6.960022, 12.072874], [7.136296, 4.850884, 11.360476], [8.717316, 2.733394, 10.622762], [7.13179, 7.6768, 9.95746], [8.716372, 5.556063, 9.222564], [7.130605, 3.447574, 8.505236], [8.716466, 1.299129, 7.846923], [7.135195, 6.254144, 7.116755], [8.713585, 4.177245, 6.29497], [7.129909, 2.014002, 5.790025]]}, "relaxed_by_dft_angstrom": {"symbols": ["W", "W", "W", "Cr", "W", "W", "W", "W", "W", "W", "W", "W", "W", "W", "W", "W", "W", "W", "W", "W", "W", "W", "W", "W", "W", "W", "W", "W", "W", "W", "W", "W", "W", "W", "W", "W", "W", "W", "W", "W", "W", "W", "W", "W", "W", "W", "W", "W", "W", "W", "W", "W", "W", "W", "W", "W", "W", "W", "W", "W", "W", "W", "W", "W", "W", "W", "W", "W", "W", "W", "W", "W", "W", "W", "W", "W", "W", "W", "W", "W", "W", "W", "W", "W"], "cell": [[9.5064, 0.0, 0.0], [0.0, 7.085652, 0.0], [0.0, 3.306638, 20.520443]], "positions": [[4.013231, 3.590837, 15.535699], [0.776589, 8.18242, 16.822914], [2.343693, 5.792544, 17.132263], [0.752373, 3.712411, 18.120938], [2.334035, 8.644317, 18.877681], [0.76604, 6.483792, 19.41186], [2.32852, 4.381755, 20.097183], [0.761676, 6.010311, 0.417123], [2.349737, 3.901067, 1.113409], [0.765323, 1.768909, 1.656181], [2.336102, 6.687655, 2.480793], [0.770383, 4.576931, 3.417848], [2.363454, 2.217486, 3.730449], [8.747193, 6.802885, 5.013265], [2.376629, 8.385723, 14.77441], [0.79335, 6.207736, 14.297129], [2.374075, 4.143438, 13.478865], [0.796718, 9.102756, 12.737636], [2.377595, 6.950025, 12.073064], [0.795499, 4.84349, 11.365719], [2.379361, 2.726322, 10.619429], [0.796609, 7.670915, 9.963263], [2.378507, 5.551551, 9.220421], [0.796061, 3.443787, 8.505541], [2.381907, 1.296013, 7.846752], [0.802116, 6.25128, 7.119194], [2.378214, 4.174628, 6.291894], [0.795233, 2.011389, 5.791331], [7.120837, 3.58823, 15.533552], [3.940958, 8.180579, 16.824791], [5.527471, 5.821259, 17.112572], [3.895418, 3.706959, 18.054086], [5.519751, 8.628492, 18.880732], [3.929176, 6.48965, 19.411058], [5.515201, 4.390664, 20.114739], [3.928812, 6.008113, 0.415834], [5.519001, 3.903558, 1.117139], [3.931533, 1.768741, 1.653662], [5.50331, 6.688077, 2.481705], [3.939748, 4.577616, 3.416361], [5.53262, 2.217718, 3.727396], [2.403358, 6.802671, 5.013011], [5.547164, 8.384715, 14.770282], [3.960621, 6.223889, 14.274573], [5.553085, 4.148717, 13.438517], [3.96346, 9.103409, 12.724218], [5.548849, 6.953448, 12.066298], [3.960245, 4.845522, 11.357472], [5.549604, 2.726137, 10.611202], [3.964511, 7.671449, 9.957218], [5.549235, 5.552819, 9.216691], [3.963877, 3.444595, 8.503734], [5.551104, 1.295548, 7.844676], [3.970933, 6.250817, 7.117384], [5.547563, 4.172579, 6.292186], [3.964114, 2.010785, 5.791058], [0.822658, 3.562647, 15.722741], [7.125391, 8.176073, 16.824855], [8.71392, 5.77996, 17.140887], [7.11424, 3.704633, 18.053184], [8.704752, 8.645829, 18.878257], [7.110739, 6.489041, 19.411508], [8.701349, 4.380956, 20.098324], [7.100975, 6.00773, 0.416669], [8.688146, 3.90125, 1.113852], [7.105885, 1.768606, 1.653748], [8.670639, 6.687303, 2.481314], [7.107058, 4.577449, 3.418043], [8.701479, 2.218143, 3.730292], [5.572949, 6.803843, 5.01294], [8.716838, 8.387692, 14.773548], [7.131632, 6.224322, 14.272264], [8.732089, 4.143775, 13.4797], [7.136054, 9.103126, 12.722833], [8.720262, 6.94997, 12.073131], [7.137265, 4.845585, 11.356781], [8.720075, 2.726422, 10.6195], [7.13525, 7.671282, 9.956646], [8.720021, 5.551531, 9.220214], [7.134569, 3.444634, 8.503474], [8.720274, 1.29592, 7.846725], [7.139831, 6.250439, 7.116062], [8.716802, 4.174255, 6.291742], [7.132586, 2.009952, 5.79108]]}}], "run_times": ["r²SCAN equation of state in the DFT code (1 atoms): 12 s on 16 vCPUs (Intel Xeon).", "vibrations with the learned potential PET-OMat (128 atoms): 84 s on 16 vCPUs (AMD EPYC).", "search for sites, and vibrations, with the learned potential PET-OMat, 4 runs (84 to 128 atoms): 72 to 191 s each on 16 vCPUs (AMD EPYC, Intel Xeon).", "r²SCAN relaxation, 3 runs (84 to 128 atoms): 60 to 281 s each on 16 vCPUs (AMD EPYC, Intel Xeon).", "r²SCAN relaxation, 11 runs (84 to 128 atoms): 114 to 5,498 s each on 60 vCPUs (AMD EPYC, Intel Xeon).", "search for the boundary's structure with the learned potential PET-OMat, 3 runs (84 to 108 atoms): 39 to 58 s each on 16 vCPUs (AMD EPYC, Intel Xeon)."]}